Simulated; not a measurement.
{"series": "the passivants of one O vacancy (at O233, a vacancy of O) in a stack of orthorhombic Hf₀.₅Zr₀.₅O₂(100) on amorphous SiO₂, by the passivant", "what_changes": "the passivant", "about": "These values are gathered from the members' own records, and the series may have further members that aren't given here. A pair of members is compared in the methods that have both. The methods disagree on it if two put it in opposite orders, each by more than any stated margin, and it's otherwise too close to tell if one is within that margin. Signs are counted likewise. A percentage is null where the mean size is within the margin. Agreement between methods doesn't show that they're right.", "quantities": [{"quantity": "the energy that passivation takes up, in eV, with atoms exchanged with their elements and the Fermi level at mid-gap in orthorhombic Hf₀.₅Zr₀.₅O₂", "methods_and_checks": ["Plane-wave PAW DFT, with waves that fade out about a cutoff of 510 eV and end at 561, the one k-point (¼, ¼, ¼) and 0.01 eV of Gaussian smearing. The meta-GGA r²SCAN and the screened hybrid HSE06 each relaxed all the atoms, at a fixed lattice. The learned potential PET-MAD proposed the forms. Each defect is in its lowest held charge, and a group such as OH is whole unless a note says otherwise. A layer's band edges are calculated apart, in the same functional on a k-mesh, and lined up by the potential at its inner atoms. They are the bulk material's, and lack a thin layer's confinement, though a monolayer's are those of the lone sheet. A crystal's have r²SCAN's shift from spin–orbit coupling, which nothing else has, and a glass's lie in the tails of its bands. Against 10 measured activation energies of H₂'s reaction with dangling bonds and of the H's loss, with zero-point terms, HSE06 was 0.35 eV off on average (16% of their size). That missed our marks, but beat predicting no change between like cases. The others' mean misses were: HISS 0.36 eV (17%), r²SCAN 0.39 eV (18%). At the Si and Ge of a channel, its barriers counted from H₂ in the gas were on average 0.33 eV too low (21%), and its energies to free an H atom 0.48 eV too high (18%). Some of the measured barriers count from H₂ dissolved in the oxide, which could move that first error by 0.1 eV (6%) either way. Those are all in Si, SiGe, SiC or SiO₂, and no other material's, passivant's or step's energy was checked. r²SCAN's anharmonic X–H stretches were on average 2.6% from 12 measured ones, some of them on free surfaces. That failed our check, as it did no better between like cases than predicting no change. Against 10 measured levels of dangling bonds at Si and SiC under SiO₂, HSE06 was 0.58 eV off on average (28% of the gap). That failed our check, as it did no better between like cases than predicting no change. On Si its +1/0 levels were on average 0.31 eV too low (28%), and its 0/−1 levels 0.13 eV too high (12%). On SiC those of a C adatom over a second-layer C, which may not be the measured centre, were 2.01 eV too high (62%). Against 46 measured levels of main-group defects in bulk crystals, placed in the middle of such stacks' channels, HSE06 gave a value for 43, and was 0.13 eV off on average (7% of the gap). That missed our marks, but beat predicting no change between like cases. Against 24 measured levels of transition metals placed likewise, HSE06 was 0.18 eV off on average (13% of the gap). That passed our check. Against 9 measured levels in insulators, which are less surely assigned, HSE06 gave a value for 7, and was 0.54 eV off on average (8% of the insulator's calculated gap), mostly too low. That missed our marks, but beat predicting no change between like cases. Against 36 measured valence offsets at insulators, HSE06 was 0.73 eV off on average (36% of their size), mostly too low. That missed our marks, but beat predicting no change between like cases. HSE06's isotropic hyperfine couplings were a median of 22% from 9 measured ones. That missed our marks, but beat predicting no change between like cases."], "members": [{"member": "2 Al in place of Hf and Zr beside it", "note": "At mid-gap HSE06 has the charge +2 when bare, and 0 with the passivant. With the passivant: In charge +1 and −2 the atoms ended in different forms in HSE06 and r²SCAN, so part of their difference is one of structure. With the passivant: In HSE06's charge +2 the stack's own anions have bonded to each other (O98–O243), which takes two holes. A level that makes such a bond may be the stack's own, and the search reaches it beside only some defects.", "HSE06": 4.53, "HISS": 5.02, "r²SCAN": 4.09}, {"member": "2 F", "note": "At mid-gap HSE06 has the charge +2 when bare, and 0 with the passivant. With the passivant: In HSE06's charge +2 every held start rebonded, so that the defect left the site at which it was made, or spread into the glass. A level to a charge that stayed includes that rearrangement, which needn't be undone when the carrier returns. With the passivant: In HSE06's charge +2 the stack's own anions have bonded to each other (O121–O243), which takes two holes. A level that makes such a bond may be the stack's own, and the search reaches it beside only some defects.", "HSE06": -6.73, "HISS": -6.9, "r²SCAN": -7.66}, {"member": "2 H", "note": "At mid-gap HSE06 has the charge +2 when bare, and +4 with the passivant. In HSE06's charge +4 the passivant has left the vacancy's neighbours, and bonds only to O250 and O243. That charge's energies and levels are those of the open vacancy with the passivant beside it. In HSE06's charge +3 the passivant has left the vacancy's neighbours, and bonds only to O250 and O243. That charge's energies and levels are those of the open vacancy with the passivant beside it. With the passivant: In charge +4, +3 and +1 the atoms ended in different forms in HSE06 and r²SCAN, so part of their difference is one of structure. With the passivant: In HSE06's charge +1 the stack has rebonded well beyond the defect, and an atom over 5 Å away has moved by over 1 Å. Its energy and levels include that rearrangement.", "HISS": -0.86, "r²SCAN": -0.39}, {"member": "2 La in place of Hf and Zr beside it", "note": "At mid-gap HSE06 has the charge +2 when bare, and 0 with the passivant.", "HSE06": 1.36, "HISS": 1.97, "r²SCAN": 0.82}, {"member": "2 N in place of 2 O beside it", "note": "At mid-gap HSE06 has the charge +2 when bare, and 0 with the passivant. With the passivant: In HSE06's charge +6 and +5 every held start rebonded, so that the defect left the site at which it was made, or spread into the glass. A level to a charge that stayed includes that rearrangement, which needn't be undone when the carrier returns. With the passivant: In r²SCAN charge +4 lies 0.50 eV lower, by its relaxation alone, once the defect has moved to a site nearby, which isn't counted here. With the passivant: In HSE06's charge +1 and 0 a neighbouring N has moved into the vacant site and left its own, which makes another defect. So a level between such a charge and another joins two different defects. With the passivant: In HSE06 these atoms have left their sites in the clean stack, by up to 2.5 Å: in charge +4, +3, +2, +1 and 0, N263. The energies and levels of such a charge include that rearrangement. With the passivant: In charge +4 the atoms ended in different forms in HSE06 and r²SCAN, so part of their difference is one of structure. ", "HSE06": 5.98, "HISS": 6.45, "r²SCAN": 5.51}, {"member": "Cl", "note": "At mid-gap HSE06 has the charge +2 when bare, and +1 with the passivant. With the passivant: In HSE06 these atoms have left their sites in the clean stack, by up to 1.8 Å: in charge +2, +1, 0 and −1, Si169. The energies and levels of such a charge include that rearrangement. With the passivant: In charge 0 the atoms ended in different forms in HSE06 and r²SCAN, so part of their difference is one of structure.", "HSE06": -0.69, "HISS": -0.78, "r²SCAN": -1.15}, {"member": "F", "note": "At mid-gap HSE06 has the charge +2 when bare, and +1 with the passivant.", "HSE06": -4.21, "HISS": -4.38, "r²SCAN": -4.65}, {"member": "H", "note": "At mid-gap HSE06 has the charge +2 when bare, and +3 with the passivant. In HSE06's charge +3 the passivant has left the vacancy's neighbours, and bonds only to O199. That charge's energies and levels are those of the open vacancy with the passivant beside it. With the passivant: In HSE06 these atoms have left their sites in the clean stack, by up to 2.0 Å: in charge −1, H262. The energies and levels of such a charge include that rearrangement. With the passivant: In HSE06's charge +3 the stack has rebonded well beyond the defect, and an atom over 5 Å away has moved by over 1 Å. Its energy and levels include that rearrangement."}, {"member": "H and F", "note": "At mid-gap HSE06 has the charge +2 when bare, and +2 with the passivant.", "HSE06": -4.09, "HISS": -4.37, "r²SCAN": -4.26}, {"member": "N", "note": "At mid-gap HSE06 has the charge +2 when bare, and −1 with the passivant. In HSE06's charge +5 the passivant has left the vacancy's neighbours, and bonds only to O225 and O229. The vacancy has itself moved or spread, so that charge's energies and levels include a rearrangement, which the bare defect's may lack. In HSE06's charge +4 the passivant has left the vacancy's neighbours, and bonds only to O225. That charge's energies and levels are those of the open vacancy with the passivant beside it. With the passivant: In HSE06 these atoms have left their sites in the clean stack, by up to 3.1 Å: in charge +5, +4, +3, +2 and +1, O225. The energies and levels of such a charge include that rearrangement. ", "HSE06": 1.3, "HISS": 1.7}, {"member": "NH", "note": "At mid-gap HSE06 has the charge +2 when bare, and 0 with the passivant. In HSE06's charge +6 the group has come apart, as H263 has left it. In HSE06's charge +6 the passivant has left the vacancy's neighbours, and bonds only to O225. The vacancy has itself moved or spread, so that charge's energies and levels include a rearrangement, which the bare defect's may lack. In HSE06's charge +5 the group has come apart, as H263 has left it. In HSE06's charge +5 the passivant has left the vacancy's neighbours, and bonds only to O225. The vacancy has itself moved or spread, so that charge's energies and levels include a rearrangement, which the bare defect's may lack. In HSE06's charge +4 the group has come apart, as H263 has left it. In HSE06's charge +4 the passivated vacancy has moved or spread, by the test that the bare one has. Such a charge's energies and levels include that rearrangement. With the passivant: In HSE06 these atoms have left their sites in the clean stack, by up to 3.1 Å: in charge +6 and +5, O225 and O243; in charge +4, +3 and +2, O225. The energies and levels of such a charge include that rearrangement. ", "r²SCAN": -1.29}, {"member": "S", "note": "At mid-gap HSE06 has the charge +2 when bare, and 0 with the passivant. In HSE06's charge +6 the passivant has left the vacancy's neighbours, and bonds only to O225, O229 and O235. The vacancy has itself moved or spread, so that charge's energies and levels include a rearrangement, which the bare defect's may lack. In HSE06's charge +5 the passivant has left the vacancy's neighbours, and bonds only to O225 and O229. The vacancy has itself moved or spread, so that charge's energies and levels include a rearrangement, which the bare defect's may lack. In HSE06's charge +4 the passivated vacancy has moved or spread, by the test that the bare one has. Such a charge's energies and levels include that rearrangement. With the passivant: In HSE06 these atoms have left their sites in the clean stack, by up to 3.2 Å: in charge +6 and +5, O225; in charge +4, S262 and O225; in charge +3, S262. The energies and levels of such a charge include that rearrangement. ", "HSE06": 1.26, "HISS": 1.42, "r²SCAN": 0.69}]}, {"quantity": "the level +2/+1 with the passivant, in eV over the valence edge of orthorhombic Hf₀.₅Zr₀.₅O₂", "methods_and_checks": ["Plane-wave PAW DFT, with waves that fade out about a cutoff of 510 eV and end at 561, the one k-point (¼, ¼, ¼) and 0.01 eV of Gaussian smearing. The meta-GGA r²SCAN and the screened hybrid HSE06 each relaxed all the atoms, at a fixed lattice. The learned potential PET-MAD proposed the forms. Each defect is in its lowest held charge, and a group such as OH is whole unless a note says otherwise. A layer's band edges are calculated apart, in the same functional on a k-mesh, and lined up by the potential at its inner atoms. They are the bulk material's, and lack a thin layer's confinement, though a monolayer's are those of the lone sheet. A crystal's have r²SCAN's shift from spin–orbit coupling, which nothing else has, and a glass's lie in the tails of its bands. Against 10 measured activation energies of H₂'s reaction with dangling bonds and of the H's loss, with zero-point terms, HSE06 was 0.35 eV off on average (16% of their size). That missed our marks, but beat predicting no change between like cases. The others' mean misses were: HISS 0.36 eV (17%), r²SCAN 0.39 eV (18%). At the Si and Ge of a channel, its barriers counted from H₂ in the gas were on average 0.33 eV too low (21%), and its energies to free an H atom 0.48 eV too high (18%). Some of the measured barriers count from H₂ dissolved in the oxide, which could move that first error by 0.1 eV (6%) either way. Those are all in Si, SiGe, SiC or SiO₂, and no other material's, passivant's or step's energy was checked. r²SCAN's anharmonic X–H stretches were on average 2.6% from 12 measured ones, some of them on free surfaces. That failed our check, as it did no better between like cases than predicting no change. Against 10 measured levels of dangling bonds at Si and SiC under SiO₂, HSE06 was 0.58 eV off on average (28% of the gap). That failed our check, as it did no better between like cases than predicting no change. On Si its +1/0 levels were on average 0.31 eV too low (28%), and its 0/−1 levels 0.13 eV too high (12%). On SiC those of a C adatom over a second-layer C, which may not be the measured centre, were 2.01 eV too high (62%). Against 46 measured levels of main-group defects in bulk crystals, placed in the middle of such stacks' channels, HSE06 gave a value for 43, and was 0.13 eV off on average (7% of the gap). That missed our marks, but beat predicting no change between like cases. Against 24 measured levels of transition metals placed likewise, HSE06 was 0.18 eV off on average (13% of the gap). That passed our check. Against 9 measured levels in insulators, which are less surely assigned, HSE06 gave a value for 7, and was 0.54 eV off on average (8% of the insulator's calculated gap), mostly too low. That missed our marks, but beat predicting no change between like cases. Against 36 measured valence offsets at insulators, HSE06 was 0.73 eV off on average (36% of their size), mostly too low. That missed our marks, but beat predicting no change between like cases. HSE06's isotropic hyperfine couplings were a median of 22% from 9 measured ones. That missed our marks, but beat predicting no change between like cases."], "members": [{"member": "2 Al in place of Hf and Zr beside it", "note": "In HSE06 these two charges are never the lowest together. With the passivant: In charge +1 and −2 the atoms ended in different forms in HSE06 and r²SCAN, so part of their difference is one of structure. With the passivant: In HSE06's charge +2 the stack's own anions have bonded to each other (O98–O243), which takes two holes. A level that makes such a bond may be the stack's own, and the search reaches it beside only some defects.", "HSE06": 1.9, "HISS": 2.48, "TASK": 1.13, "r²SCAN": 1.0}, {"member": "2 F", "note": "With the passivant: In HSE06's charge +2 every held start rebonded, so that the defect left the site at which it was made, or spread into the glass. A level to a charge that stayed includes that rearrangement, which needn't be undone when the carrier returns. With the passivant: In HSE06's charge +2 the stack's own anions have bonded to each other (O121–O243), which takes two holes. A level that makes such a bond may be the stack's own, and the search reaches it beside only some defects.", "HSE06": 1.07, "HISS": 1.67, "TASK": -0.32, "r²SCAN": 0.14}, {"member": "2 H", "note": "In HSE06 these two charges are never the lowest together. In HSE06's charge +4 the passivant has left the vacancy's neighbours, and bonds only to O250 and O243. That charge's energies and levels are those of the open vacancy with the passivant beside it. In HSE06's charge +3 the passivant has left the vacancy's neighbours, and bonds only to O250 and O243. That charge's energies and levels are those of the open vacancy with the passivant beside it. With the passivant: In charge +4, +3 and +1 the atoms ended in different forms in HSE06 and r²SCAN, so part of their difference is one of structure. With the passivant: In HSE06's charge +1 the stack has rebonded well beyond the defect, and an atom over 5 Å away has moved by over 1 Å. Its energy and levels include that rearrangement.", "HSE06": 4.78, "HISS": 5.36, "TASK": 4.33, "r²SCAN": 3.97}, {"member": "2 N in place of 2 O beside it", "note": "In HSE06 these two charges are never the lowest together. With the passivant: In HSE06's charge +6 and +5 every held start rebonded, so that the defect left the site at which it was made, or spread into the glass. A level to a charge that stayed includes that rearrangement, which needn't be undone when the carrier returns. With the passivant: In r²SCAN charge +4 lies 0.50 eV lower, by its relaxation alone, once the defect has moved to a site nearby, which isn't counted here. With the passivant: In HSE06's charge +1 and 0 a neighbouring N has moved into the vacant site and left its own, which makes another defect. So a level between such a charge and another joins two different defects. With the passivant: In HSE06 these atoms have left their sites in the clean stack, by up to 2.5 Å: in charge +4, +3, +2, +1 and 0, N263. The energies and levels of such a charge include that rearrangement. With the passivant: In charge +4 the atoms ended in different forms in HSE06 and r²SCAN, so part of their difference is one of structure. ", "HSE06": 1.9, "HISS": 2.32, "r²SCAN": 0.91}, {"member": "Cl", "note": "In HSE06 these two charges are never the lowest together. With the passivant: In HSE06 these atoms have left their sites in the clean stack, by up to 1.8 Å: in charge +2, +1, 0 and −1, Si169. The energies and levels of such a charge include that rearrangement. With the passivant: In charge 0 the atoms ended in different forms in HSE06 and r²SCAN, so part of their difference is one of structure.", "HISS": 1.13, "TASK": 0.11, "r²SCAN": 0.15}, {"member": "H and F", "note": "In HSE06 these two charges are never the lowest together.", "HSE06": 4.85, "HISS": 5.46, "TASK": 4.43, "r²SCAN": 4.02}, {"member": "N", "note": "In HSE06 these two charges are never the lowest together. In HSE06's charge +5 the passivant has left the vacancy's neighbours, and bonds only to O225 and O229. The vacancy has itself moved or spread, so that charge's energies and levels include a rearrangement, which the bare defect's may lack. In HSE06's charge +4 the passivant has left the vacancy's neighbours, and bonds only to O225. That charge's energies and levels are those of the open vacancy with the passivant beside it. With the passivant: In HSE06 these atoms have left their sites in the clean stack, by up to 3.1 Å: in charge +5, +4, +3, +2 and +1, O225. The energies and levels of such a charge include that rearrangement. ", "HSE06": 2.1, "HISS": 2.65, "TASK": 1.5, "r²SCAN": 1.34}, {"member": "NH", "note": "In HSE06 these two charges are never the lowest together. In HSE06's charge +6 the group has come apart, as H263 has left it. In HSE06's charge +6 the passivant has left the vacancy's neighbours, and bonds only to O225. The vacancy has itself moved or spread, so that charge's energies and levels include a rearrangement, which the bare defect's may lack. In HSE06's charge +5 the group has come apart, as H263 has left it. In HSE06's charge +5 the passivant has left the vacancy's neighbours, and bonds only to O225. The vacancy has itself moved or spread, so that charge's energies and levels include a rearrangement, which the bare defect's may lack. In HSE06's charge +4 the group has come apart, as H263 has left it. In HSE06's charge +4 the passivated vacancy has moved or spread, by the test that the bare one has. Such a charge's energies and levels include that rearrangement. With the passivant: In HSE06 these atoms have left their sites in the clean stack, by up to 3.1 Å: in charge +6 and +5, O225 and O243; in charge +4, +3 and +2, O225. The energies and levels of such a charge include that rearrangement. ", "HSE06": 2.41, "HISS": 3.09, "TASK": 1.42, "r²SCAN": 1.42}, {"member": "S", "note": "In HSE06 these two charges are never the lowest together. In HSE06's charge +6 the passivant has left the vacancy's neighbours, and bonds only to O225, O229 and O235. The vacancy has itself moved or spread, so that charge's energies and levels include a rearrangement, which the bare defect's may lack. In HSE06's charge +5 the passivant has left the vacancy's neighbours, and bonds only to O225 and O229. The vacancy has itself moved or spread, so that charge's energies and levels include a rearrangement, which the bare defect's may lack. In HSE06's charge +4 the passivated vacancy has moved or spread, by the test that the bare one has. Such a charge's energies and levels include that rearrangement. With the passivant: In HSE06 these atoms have left their sites in the clean stack, by up to 3.2 Å: in charge +6 and +5, O225; in charge +4, S262 and O225; in charge +3, S262. The energies and levels of such a charge include that rearrangement. ", "HSE06": 2.97, "HISS": 3.55, "TASK": 2.37, "r²SCAN": 2.09}]}, {"quantity": "the level +2/0 with the passivant, in eV over the valence edge of orthorhombic Hf₀.₅Zr₀.₅O₂", "methods_and_checks": ["Plane-wave PAW DFT, with waves that fade out about a cutoff of 510 eV and end at 561, the one k-point (¼, ¼, ¼) and 0.01 eV of Gaussian smearing. The meta-GGA r²SCAN and the screened hybrid HSE06 each relaxed all the atoms, at a fixed lattice. The learned potential PET-MAD proposed the forms. Each defect is in its lowest held charge, and a group such as OH is whole unless a note says otherwise. A layer's band edges are calculated apart, in the same functional on a k-mesh, and lined up by the potential at its inner atoms. They are the bulk material's, and lack a thin layer's confinement, though a monolayer's are those of the lone sheet. A crystal's have r²SCAN's shift from spin–orbit coupling, which nothing else has, and a glass's lie in the tails of its bands. Against 10 measured activation energies of H₂'s reaction with dangling bonds and of the H's loss, with zero-point terms, HSE06 was 0.35 eV off on average (16% of their size). That missed our marks, but beat predicting no change between like cases. The others' mean misses were: HISS 0.36 eV (17%), r²SCAN 0.39 eV (18%). At the Si and Ge of a channel, its barriers counted from H₂ in the gas were on average 0.33 eV too low (21%), and its energies to free an H atom 0.48 eV too high (18%). Some of the measured barriers count from H₂ dissolved in the oxide, which could move that first error by 0.1 eV (6%) either way. Those are all in Si, SiGe, SiC or SiO₂, and no other material's, passivant's or step's energy was checked. r²SCAN's anharmonic X–H stretches were on average 2.6% from 12 measured ones, some of them on free surfaces. That failed our check, as it did no better between like cases than predicting no change. Against 10 measured levels of dangling bonds at Si and SiC under SiO₂, HSE06 was 0.58 eV off on average (28% of the gap). That failed our check, as it did no better between like cases than predicting no change. On Si its +1/0 levels were on average 0.31 eV too low (28%), and its 0/−1 levels 0.13 eV too high (12%). On SiC those of a C adatom over a second-layer C, which may not be the measured centre, were 2.01 eV too high (62%). Against 46 measured levels of main-group defects in bulk crystals, placed in the middle of such stacks' channels, HSE06 gave a value for 43, and was 0.13 eV off on average (7% of the gap). That missed our marks, but beat predicting no change between like cases. Against 24 measured levels of transition metals placed likewise, HSE06 was 0.18 eV off on average (13% of the gap). That passed our check. Against 9 measured levels in insulators, which are less surely assigned, HSE06 gave a value for 7, and was 0.54 eV off on average (8% of the insulator's calculated gap), mostly too low. That missed our marks, but beat predicting no change between like cases. Against 36 measured valence offsets at insulators, HSE06 was 0.73 eV off on average (36% of their size), mostly too low. That missed our marks, but beat predicting no change between like cases. HSE06's isotropic hyperfine couplings were a median of 22% from 9 measured ones. That missed our marks, but beat predicting no change between like cases."], "members": [{"member": "2 Al in place of Hf and Zr beside it", "note": "With the passivant: In charge +1 and −2 the atoms ended in different forms in HSE06 and r²SCAN, so part of their difference is one of structure. With the passivant: In HSE06's charge +2 the stack's own anions have bonded to each other (O98–O243), which takes two holes. A level that makes such a bond may be the stack's own, and the search reaches it beside only some defects.", "HSE06": 1.53, "HISS": 2.09, "TASK": 0.65, "r²SCAN": 0.72}, {"member": "2 H", "note": "In HSE06's charge +4 the passivant has left the vacancy's neighbours, and bonds only to O250 and O243. That charge's energies and levels are those of the open vacancy with the passivant beside it. In HSE06's charge +3 the passivant has left the vacancy's neighbours, and bonds only to O250 and O243. That charge's energies and levels are those of the open vacancy with the passivant beside it. With the passivant: In charge +4, +3 and +1 the atoms ended in different forms in HSE06 and r²SCAN, so part of their difference is one of structure. With the passivant: In HSE06's charge +1 the stack has rebonded well beyond the defect, and an atom over 5 Å away has moved by over 1 Å. Its energy and levels include that rearrangement.", "HSE06": 3.89, "HISS": 4.5, "TASK": 3.51, "r²SCAN": 3.01}, {"member": "H and F", "HSE06": 3.59, "HISS": 4.22, "TASK": 3.08, "r²SCAN": 2.73}, {"member": "S", "note": "In HSE06's charge +6 the passivant has left the vacancy's neighbours, and bonds only to O225, O229 and O235. The vacancy has itself moved or spread, so that charge's energies and levels include a rearrangement, which the bare defect's may lack. In HSE06's charge +5 the passivant has left the vacancy's neighbours, and bonds only to O225 and O229. The vacancy has itself moved or spread, so that charge's energies and levels include a rearrangement, which the bare defect's may lack. In HSE06's charge +4 the passivated vacancy has moved or spread, by the test that the bare one has. Such a charge's energies and levels include that rearrangement. With the passivant: In HSE06 these atoms have left their sites in the clean stack, by up to 3.2 Å: in charge +6 and +5, O225; in charge +4, S262 and O225; in charge +3, S262. The energies and levels of such a charge include that rearrangement. ", "HSE06": 2.57, "HISS": 3.18, "TASK": 2.01, "r²SCAN": 1.78}], "agreement": {"margin": 0.05, "HISS against HSE06": {"on_each_member's_sign": {"agree": 4, "disagree": 0}, "on_each_pair's_order": {"agree": 6, "disagree": 0}, "mean_difference": 0.603, "mean_absolute_difference_as_percent_of_the_mean_size": 20.8, "mean_absolute_difference_in_changes_between_members_as_percent_of_their_mean_size": 2.6}, "TASK against HSE06": {"on_each_member's_sign": {"agree": 4, "disagree": 0}, "on_each_pair's_order": {"agree": 6, "disagree": 0}, "mean_difference": -0.583, "mean_absolute_difference_as_percent_of_the_mean_size": 20.1, "mean_absolute_difference_in_changes_between_members_as_percent_of_their_mean_size": 19.1}, "r²SCAN against HSE06": {"on_each_member's_sign": {"agree": 4, "disagree": 0}, "on_each_pair's_order": {"agree": 6, "disagree": 0}, "mean_difference": -0.835, "mean_absolute_difference_as_percent_of_the_mean_size": 28.8, "mean_absolute_difference_in_changes_between_members_as_percent_of_their_mean_size": 4.0}}}, {"quantity": "the level +1/0 with the passivant, in eV over the valence edge of orthorhombic Hf₀.₅Zr₀.₅O₂", "methods_and_checks": ["Plane-wave PAW DFT, with waves that fade out about a cutoff of 510 eV and end at 561, the one k-point (¼, ¼, ¼) and 0.01 eV of Gaussian smearing. The meta-GGA r²SCAN and the screened hybrid HSE06 each relaxed all the atoms, at a fixed lattice. The learned potential PET-MAD proposed the forms. Each defect is in its lowest held charge, and a group such as OH is whole unless a note says otherwise. A layer's band edges are calculated apart, in the same functional on a k-mesh, and lined up by the potential at its inner atoms. They are the bulk material's, and lack a thin layer's confinement, though a monolayer's are those of the lone sheet. A crystal's have r²SCAN's shift from spin–orbit coupling, which nothing else has, and a glass's lie in the tails of its bands. Against 10 measured activation energies of H₂'s reaction with dangling bonds and of the H's loss, with zero-point terms, HSE06 was 0.35 eV off on average (16% of their size). That missed our marks, but beat predicting no change between like cases. The others' mean misses were: HISS 0.36 eV (17%), r²SCAN 0.39 eV (18%). At the Si and Ge of a channel, its barriers counted from H₂ in the gas were on average 0.33 eV too low (21%), and its energies to free an H atom 0.48 eV too high (18%). Some of the measured barriers count from H₂ dissolved in the oxide, which could move that first error by 0.1 eV (6%) either way. Those are all in Si, SiGe, SiC or SiO₂, and no other material's, passivant's or step's energy was checked. r²SCAN's anharmonic X–H stretches were on average 2.6% from 12 measured ones, some of them on free surfaces. That failed our check, as it did no better between like cases than predicting no change. Against 10 measured levels of dangling bonds at Si and SiC under SiO₂, HSE06 was 0.58 eV off on average (28% of the gap). That failed our check, as it did no better between like cases than predicting no change. On Si its +1/0 levels were on average 0.31 eV too low (28%), and its 0/−1 levels 0.13 eV too high (12%). On SiC those of a C adatom over a second-layer C, which may not be the measured centre, were 2.01 eV too high (62%). Against 46 measured levels of main-group defects in bulk crystals, placed in the middle of such stacks' channels, HSE06 gave a value for 43, and was 0.13 eV off on average (7% of the gap). That missed our marks, but beat predicting no change between like cases. Against 24 measured levels of transition metals placed likewise, HSE06 was 0.18 eV off on average (13% of the gap). That passed our check. Against 9 measured levels in insulators, which are less surely assigned, HSE06 gave a value for 7, and was 0.54 eV off on average (8% of the insulator's calculated gap), mostly too low. That missed our marks, but beat predicting no change between like cases. Against 36 measured valence offsets at insulators, HSE06 was 0.73 eV off on average (36% of their size), mostly too low. That missed our marks, but beat predicting no change between like cases. HSE06's isotropic hyperfine couplings were a median of 22% from 9 measured ones. That missed our marks, but beat predicting no change between like cases."], "members": [{"member": "2 Al in place of Hf and Zr beside it", "note": "In HSE06 these two charges are never the lowest together. With the passivant: In charge +1 and −2 the atoms ended in different forms in HSE06 and r²SCAN, so part of their difference is one of structure. With the passivant: In HSE06's charge +2 the stack's own anions have bonded to each other (O98–O243), which takes two holes. A level that makes such a bond may be the stack's own, and the search reaches it beside only some defects.", "HSE06": 1.17, "HISS": 1.7, "TASK": 0.17, "r²SCAN": 0.44}, {"member": "2 F", "note": "With the passivant: In HSE06's charge +2 every held start rebonded, so that the defect left the site at which it was made, or spread into the glass. A level to a charge that stayed includes that rearrangement, which needn't be undone when the carrier returns. With the passivant: In HSE06's charge +2 the stack's own anions have bonded to each other (O121–O243), which takes two holes. A level that makes such a bond may be the stack's own, and the search reaches it beside only some defects.", "HSE06": 1.11, "HISS": 1.64, "TASK": 0.31, "r²SCAN": 0.46}, {"member": "2 H", "note": "In HSE06 these two charges are never the lowest together. In HSE06's charge +4 the passivant has left the vacancy's neighbours, and bonds only to O250 and O243. That charge's energies and levels are those of the open vacancy with the passivant beside it. In HSE06's charge +3 the passivant has left the vacancy's neighbours, and bonds only to O250 and O243. That charge's energies and levels are those of the open vacancy with the passivant beside it. With the passivant: In charge +4, +3 and +1 the atoms ended in different forms in HSE06 and r²SCAN, so part of their difference is one of structure. With the passivant: In HSE06's charge +1 the stack has rebonded well beyond the defect, and an atom over 5 Å away has moved by over 1 Å. Its energy and levels include that rearrangement.", "HSE06": 3.0, "HISS": 3.63, "TASK": 2.69, "r²SCAN": 2.05}, {"member": "2 N in place of 2 O beside it", "note": "In HSE06 these two charges are never the lowest together. With the passivant: In HSE06's charge +6 and +5 every held start rebonded, so that the defect left the site at which it was made, or spread into the glass. A level to a charge that stayed includes that rearrangement, which needn't be undone when the carrier returns. With the passivant: In r²SCAN charge +4 lies 0.50 eV lower, by its relaxation alone, once the defect has moved to a site nearby, which isn't counted here. With the passivant: In HSE06's charge +1 and 0 a neighbouring N has moved into the vacant site and left its own, which makes another defect. So a level between such a charge and another joins two different defects. With the passivant: In HSE06 these atoms have left their sites in the clean stack, by up to 2.5 Å: in charge +4, +3, +2, +1 and 0, N263. The energies and levels of such a charge include that rearrangement. With the passivant: In charge +4 the atoms ended in different forms in HSE06 and r²SCAN, so part of their difference is one of structure. ", "HSE06": 1.68, "HISS": 2.36, "TASK": 0.93, "r²SCAN": 0.95}, {"member": "Cl", "note": "In HSE06 these two charges are never the lowest together. With the passivant: In HSE06 these atoms have left their sites in the clean stack, by up to 1.8 Å: in charge +2, +1, 0 and −1, Si169. The energies and levels of such a charge include that rearrangement. With the passivant: In charge 0 the atoms ended in different forms in HSE06 and r²SCAN, so part of their difference is one of structure.", "HSE06": 5.22, "HISS": 5.84, "TASK": 4.83, "r²SCAN": 4.33}, {"member": "F", "note": "In HSE06 these two charges are never the lowest together.", "HSE06": 6.03, "HISS": 6.66, "TASK": 5.82, "r²SCAN": 5.21}, {"member": "H", "note": "In HSE06 these two charges are never the lowest together. In HSE06's charge +3 the passivant has left the vacancy's neighbours, and bonds only to O199. That charge's energies and levels are those of the open vacancy with the passivant beside it. With the passivant: In HSE06 these atoms have left their sites in the clean stack, by up to 2.0 Å: in charge −1, H262. The energies and levels of such a charge include that rearrangement. With the passivant: In HSE06's charge +3 the stack has rebonded well beyond the defect, and an atom over 5 Å away has moved by over 1 Å. Its energy and levels include that rearrangement.", "HSE06": 4.98, "HISS": 5.59, "TASK": 4.59, "r²SCAN": 4.21}, {"member": "H and F", "note": "In HSE06 these two charges are never the lowest together.", "HSE06": 2.32, "HISS": 2.97, "TASK": 1.73, "r²SCAN": 1.45}, {"member": "N", "note": "In HSE06 these two charges are never the lowest together. In HSE06's charge +5 the passivant has left the vacancy's neighbours, and bonds only to O225 and O229. The vacancy has itself moved or spread, so that charge's energies and levels include a rearrangement, which the bare defect's may lack. In HSE06's charge +4 the passivant has left the vacancy's neighbours, and bonds only to O225. That charge's energies and levels are those of the open vacancy with the passivant beside it. With the passivant: In HSE06 these atoms have left their sites in the clean stack, by up to 3.1 Å: in charge +5, +4, +3, +2 and +1, O225. The energies and levels of such a charge include that rearrangement. ", "HSE06": 2.22, "HISS": 2.77, "TASK": 1.01, "r²SCAN": 1.26}, {"member": "NH", "note": "In HSE06 these two charges are never the lowest together. In HSE06's charge +6 the group has come apart, as H263 has left it. In HSE06's charge +6 the passivant has left the vacancy's neighbours, and bonds only to O225. The vacancy has itself moved or spread, so that charge's energies and levels include a rearrangement, which the bare defect's may lack. In HSE06's charge +5 the group has come apart, as H263 has left it. In HSE06's charge +5 the passivant has left the vacancy's neighbours, and bonds only to O225. The vacancy has itself moved or spread, so that charge's energies and levels include a rearrangement, which the bare defect's may lack. In HSE06's charge +4 the group has come apart, as H263 has left it. In HSE06's charge +4 the passivated vacancy has moved or spread, by the test that the bare one has. Such a charge's energies and levels include that rearrangement. With the passivant: In HSE06 these atoms have left their sites in the clean stack, by up to 3.1 Å: in charge +6 and +5, O225 and O243; in charge +4, +3 and +2, O225. The energies and levels of such a charge include that rearrangement. ", "HSE06": 1.11, "HISS": 1.59, "TASK": 0.26, "r²SCAN": 0.46}, {"member": "S", "note": "In HSE06 these two charges are never the lowest together. In HSE06's charge +6 the passivant has left the vacancy's neighbours, and bonds only to O225, O229 and O235. The vacancy has itself moved or spread, so that charge's energies and levels include a rearrangement, which the bare defect's may lack. In HSE06's charge +5 the passivant has left the vacancy's neighbours, and bonds only to O225 and O229. The vacancy has itself moved or spread, so that charge's energies and levels include a rearrangement, which the bare defect's may lack. In HSE06's charge +4 the passivated vacancy has moved or spread, by the test that the bare one has. Such a charge's energies and levels include that rearrangement. With the passivant: In HSE06 these atoms have left their sites in the clean stack, by up to 3.2 Å: in charge +6 and +5, O225; in charge +4, S262 and O225; in charge +3, S262. The energies and levels of such a charge include that rearrangement. ", "HSE06": 2.17, "HISS": 2.81, "TASK": 1.64, "r²SCAN": 1.47}], "agreement": {"margin": 0.05, "HISS against HSE06": {"on_each_member's_sign": {"agree": 11, "disagree": 0}, "on_each_pair's_order": {"agree": 53, "disagree": 0, "too_close_to_tell": 2}, "mean_difference": 0.595, "mean_absolute_difference_as_percent_of_the_mean_size": 21.1, "mean_absolute_difference_in_changes_between_members_as_percent_of_their_mean_size": 3.6}, "TASK against HSE06": {"on_each_member's_sign": {"agree": 11, "disagree": 0}, "on_each_pair's_order": {"agree": 51, "disagree": 2, "too_close_to_tell": 2}, "mean_difference": -0.639, "mean_absolute_difference_as_percent_of_the_mean_size": 22.7, "mean_absolute_difference_in_changes_between_members_as_percent_of_their_mean_size": 18.4}, "r²SCAN against HSE06": {"on_each_member's_sign": {"agree": 11, "disagree": 0}, "on_each_pair's_order": {"agree": 50, "disagree": 0, "too_close_to_tell": 5}, "mean_difference": -0.793, "mean_absolute_difference_as_percent_of_the_mean_size": 28.1, "mean_absolute_difference_in_changes_between_members_as_percent_of_their_mean_size": 6.7}}}, {"quantity": "the level 0/−1 with the passivant, in eV over the valence edge of orthorhombic Hf₀.₅Zr₀.₅O₂", "methods_and_checks": ["Plane-wave PAW DFT, with waves that fade out about a cutoff of 510 eV and end at 561, the one k-point (¼, ¼, ¼) and 0.01 eV of Gaussian smearing. The meta-GGA r²SCAN and the screened hybrid HSE06 each relaxed all the atoms, at a fixed lattice. The learned potential PET-MAD proposed the forms. Each defect is in its lowest held charge, and a group such as OH is whole unless a note says otherwise. A layer's band edges are calculated apart, in the same functional on a k-mesh, and lined up by the potential at its inner atoms. They are the bulk material's, and lack a thin layer's confinement, though a monolayer's are those of the lone sheet. A crystal's have r²SCAN's shift from spin–orbit coupling, which nothing else has, and a glass's lie in the tails of its bands. Against 10 measured activation energies of H₂'s reaction with dangling bonds and of the H's loss, with zero-point terms, HSE06 was 0.35 eV off on average (16% of their size). That missed our marks, but beat predicting no change between like cases. The others' mean misses were: HISS 0.36 eV (17%), r²SCAN 0.39 eV (18%). At the Si and Ge of a channel, its barriers counted from H₂ in the gas were on average 0.33 eV too low (21%), and its energies to free an H atom 0.48 eV too high (18%). Some of the measured barriers count from H₂ dissolved in the oxide, which could move that first error by 0.1 eV (6%) either way. Those are all in Si, SiGe, SiC or SiO₂, and no other material's, passivant's or step's energy was checked. r²SCAN's anharmonic X–H stretches were on average 2.6% from 12 measured ones, some of them on free surfaces. That failed our check, as it did no better between like cases than predicting no change. Against 10 measured levels of dangling bonds at Si and SiC under SiO₂, HSE06 was 0.58 eV off on average (28% of the gap). That failed our check, as it did no better between like cases than predicting no change. On Si its +1/0 levels were on average 0.31 eV too low (28%), and its 0/−1 levels 0.13 eV too high (12%). On SiC those of a C adatom over a second-layer C, which may not be the measured centre, were 2.01 eV too high (62%). Against 46 measured levels of main-group defects in bulk crystals, placed in the middle of such stacks' channels, HSE06 gave a value for 43, and was 0.13 eV off on average (7% of the gap). That missed our marks, but beat predicting no change between like cases. Against 24 measured levels of transition metals placed likewise, HSE06 was 0.18 eV off on average (13% of the gap). That passed our check. Against 9 measured levels in insulators, which are less surely assigned, HSE06 gave a value for 7, and was 0.54 eV off on average (8% of the insulator's calculated gap), mostly too low. That missed our marks, but beat predicting no change between like cases. Against 36 measured valence offsets at insulators, HSE06 was 0.73 eV off on average (36% of their size), mostly too low. That missed our marks, but beat predicting no change between like cases. HSE06's isotropic hyperfine couplings were a median of 22% from 9 measured ones. That missed our marks, but beat predicting no change between like cases."], "members": [{"member": "2 Al in place of Hf and Zr beside it", "note": "In HSE06 these two charges are never the lowest together. With the passivant: In charge +1 and −2 the atoms ended in different forms in HSE06 and r²SCAN, so part of their difference is one of structure. With the passivant: In HSE06's charge +2 the stack's own anions have bonded to each other (O98–O243), which takes two holes. A level that makes such a bond may be the stack's own, and the search reaches it beside only some defects.", "HSE06": 5.75, "HISS": 6.48, "TASK": 5.24, "r²SCAN": 4.79}, {"member": "2 H", "note": "In HSE06 these two charges are never the lowest together. In HSE06's charge +4 the passivant has left the vacancy's neighbours, and bonds only to O250 and O243. That charge's energies and levels are those of the open vacancy with the passivant beside it. In HSE06's charge +3 the passivant has left the vacancy's neighbours, and bonds only to O250 and O243. That charge's energies and levels are those of the open vacancy with the passivant beside it. With the passivant: In charge +4, +3 and +1 the atoms ended in different forms in HSE06 and r²SCAN, so part of their difference is one of structure. With the passivant: In HSE06's charge +1 the stack has rebonded well beyond the defect, and an atom over 5 Å away has moved by over 1 Å. Its energy and levels include that rearrangement.", "HSE06": 5.14, "HISS": 5.97, "TASK": 4.59, "r²SCAN": 4.34}, {"member": "2 La in place of Hf and Zr beside it", "note": "In HSE06 these two charges are never the lowest together.", "HSE06": 4.99, "HISS": 5.74, "TASK": 4.58, "r²SCAN": 4.04}, {"member": "2 N in place of 2 O beside it", "note": "In HSE06 these two charges are never the lowest together. With the passivant: In HSE06's charge +6 and +5 every held start rebonded, so that the defect left the site at which it was made, or spread into the glass. A level to a charge that stayed includes that rearrangement, which needn't be undone when the carrier returns. With the passivant: In r²SCAN charge +4 lies 0.50 eV lower, by its relaxation alone, once the defect has moved to a site nearby, which isn't counted here. With the passivant: In HSE06's charge +1 and 0 a neighbouring N has moved into the vacant site and left its own, which makes another defect. So a level between such a charge and another joins two different defects. With the passivant: In HSE06 these atoms have left their sites in the clean stack, by up to 2.5 Å: in charge +4, +3, +2, +1 and 0, N263. The energies and levels of such a charge include that rearrangement. With the passivant: In charge +4 the atoms ended in different forms in HSE06 and r²SCAN, so part of their difference is one of structure. ", "HSE06": 6.81, "HISS": 7.76, "TASK": 5.88, "r²SCAN": 5.97}, {"member": "Cl", "note": "In HSE06 these two charges are never the lowest together. With the passivant: In HSE06 these atoms have left their sites in the clean stack, by up to 1.8 Å: in charge +2, +1, 0 and −1, Si169. The energies and levels of such a charge include that rearrangement. With the passivant: In charge 0 the atoms ended in different forms in HSE06 and r²SCAN, so part of their difference is one of structure.", "HSE06": 3.87, "HISS": 4.74, "TASK": 3.6, "r²SCAN": 3.09}, {"member": "F", "note": "In HSE06 these two charges are never the lowest together.", "HSE06": 5.57, "HISS": 6.49, "TASK": 5.15}, {"member": "H", "note": "In HSE06 these two charges are never the lowest together. In HSE06's charge +3 the passivant has left the vacancy's neighbours, and bonds only to O199. That charge's energies and levels are those of the open vacancy with the passivant beside it. With the passivant: In HSE06 these atoms have left their sites in the clean stack, by up to 2.0 Å: in charge −1, H262. The energies and levels of such a charge include that rearrangement. With the passivant: In HSE06's charge +3 the stack has rebonded well beyond the defect, and an atom over 5 Å away has moved by over 1 Å. Its energy and levels include that rearrangement.", "HSE06": 3.55, "HISS": 4.41, "TASK": 3.13, "r²SCAN": 2.69}, {"member": "H and F", "note": "In HSE06 these two charges are never the lowest together.", "HSE06": 5.17, "HISS": 5.86, "TASK": 4.73, "r²SCAN": 4.34}, {"member": "N", "note": "In HSE06 these two charges are never the lowest together. In HSE06's charge +5 the passivant has left the vacancy's neighbours, and bonds only to O225 and O229. The vacancy has itself moved or spread, so that charge's energies and levels include a rearrangement, which the bare defect's may lack. In HSE06's charge +4 the passivant has left the vacancy's neighbours, and bonds only to O225. That charge's energies and levels are those of the open vacancy with the passivant beside it. With the passivant: In HSE06 these atoms have left their sites in the clean stack, by up to 3.1 Å: in charge +5, +4, +3, +2 and +1, O225. The energies and levels of such a charge include that rearrangement. ", "HSE06": 2.13, "HISS": 2.84, "TASK": 1.35, "r²SCAN": 1.4}, {"member": "NH", "note": "In HSE06's charge +6 the group has come apart, as H263 has left it. In HSE06's charge +6 the passivant has left the vacancy's neighbours, and bonds only to O225. The vacancy has itself moved or spread, so that charge's energies and levels include a rearrangement, which the bare defect's may lack. In HSE06's charge +5 the group has come apart, as H263 has left it. In HSE06's charge +5 the passivant has left the vacancy's neighbours, and bonds only to O225. The vacancy has itself moved or spread, so that charge's energies and levels include a rearrangement, which the bare defect's may lack. In HSE06's charge +4 the group has come apart, as H263 has left it. In HSE06's charge +4 the passivated vacancy has moved or spread, by the test that the bare one has. Such a charge's energies and levels include that rearrangement. With the passivant: In HSE06 these atoms have left their sites in the clean stack, by up to 3.1 Å: in charge +6 and +5, O225 and O243; in charge +4, +3 and +2, O225. The energies and levels of such a charge include that rearrangement. ", "HSE06": 5.42, "HISS": 6.09, "TASK": 5.02, "r²SCAN": 4.61}, {"member": "S", "note": "In HSE06's charge +6 the passivant has left the vacancy's neighbours, and bonds only to O225, O229 and O235. The vacancy has itself moved or spread, so that charge's energies and levels include a rearrangement, which the bare defect's may lack. In HSE06's charge +5 the passivant has left the vacancy's neighbours, and bonds only to O225 and O229. The vacancy has itself moved or spread, so that charge's energies and levels include a rearrangement, which the bare defect's may lack. In HSE06's charge +4 the passivated vacancy has moved or spread, by the test that the bare one has. Such a charge's energies and levels include that rearrangement. With the passivant: In HSE06 these atoms have left their sites in the clean stack, by up to 3.2 Å: in charge +6 and +5, O225; in charge +4, S262 and O225; in charge +3, S262. The energies and levels of such a charge include that rearrangement. ", "HSE06": 5.36, "HISS": 6.01, "TASK": 4.97, "r²SCAN": 4.56}], "agreement": {"margin": 0.05, "HISS against HSE06": {"on_each_member's_sign": {"agree": 11, "disagree": 0}, "on_each_pair's_order": {"agree": 52, "disagree": 0, "too_close_to_tell": 3}, "mean_difference": 0.785, "mean_absolute_difference_as_percent_of_the_mean_size": 16.1, "mean_absolute_difference_in_changes_between_members_as_percent_of_their_mean_size": 9.0}, "TASK against HSE06": {"on_each_member's_sign": {"agree": 11, "disagree": 0}, "on_each_pair's_order": {"agree": 52, "disagree": 0, "too_close_to_tell": 3}, "mean_difference": -0.502, "mean_absolute_difference_as_percent_of_the_mean_size": 10.3, "mean_absolute_difference_in_changes_between_members_as_percent_of_their_mean_size": 14.4}, "r²SCAN against HSE06": {"on_each_member's_sign": {"agree": 10, "disagree": 0}, "on_each_pair's_order": {"agree": 43, "disagree": 0, "too_close_to_tell": 2}, "mean_difference": -0.836, "mean_absolute_difference_as_percent_of_the_mean_size": 17.3, "mean_absolute_difference_in_changes_between_members_as_percent_of_their_mean_size": 5.6}}}, {"quantity": "the level 0/−2 with the passivant, in eV over the valence edge of orthorhombic Hf₀.₅Zr₀.₅O₂", "methods_and_checks": ["Plane-wave PAW DFT, with waves that fade out about a cutoff of 510 eV and end at 561, the one k-point (¼, ¼, ¼) and 0.01 eV of Gaussian smearing. The meta-GGA r²SCAN and the screened hybrid HSE06 each relaxed all the atoms, at a fixed lattice. The learned potential PET-MAD proposed the forms. Each defect is in its lowest held charge, and a group such as OH is whole unless a note says otherwise. A layer's band edges are calculated apart, in the same functional on a k-mesh, and lined up by the potential at its inner atoms. They are the bulk material's, and lack a thin layer's confinement, though a monolayer's are those of the lone sheet. A crystal's have r²SCAN's shift from spin–orbit coupling, which nothing else has, and a glass's lie in the tails of its bands. Against 10 measured activation energies of H₂'s reaction with dangling bonds and of the H's loss, with zero-point terms, HSE06 was 0.35 eV off on average (16% of their size). That missed our marks, but beat predicting no change between like cases. The others' mean misses were: HISS 0.36 eV (17%), r²SCAN 0.39 eV (18%). At the Si and Ge of a channel, its barriers counted from H₂ in the gas were on average 0.33 eV too low (21%), and its energies to free an H atom 0.48 eV too high (18%). Some of the measured barriers count from H₂ dissolved in the oxide, which could move that first error by 0.1 eV (6%) either way. Those are all in Si, SiGe, SiC or SiO₂, and no other material's, passivant's or step's energy was checked. r²SCAN's anharmonic X–H stretches were on average 2.6% from 12 measured ones, some of them on free surfaces. That failed our check, as it did no better between like cases than predicting no change. Against 10 measured levels of dangling bonds at Si and SiC under SiO₂, HSE06 was 0.58 eV off on average (28% of the gap). That failed our check, as it did no better between like cases than predicting no change. On Si its +1/0 levels were on average 0.31 eV too low (28%), and its 0/−1 levels 0.13 eV too high (12%). On SiC those of a C adatom over a second-layer C, which may not be the measured centre, were 2.01 eV too high (62%). Against 46 measured levels of main-group defects in bulk crystals, placed in the middle of such stacks' channels, HSE06 gave a value for 43, and was 0.13 eV off on average (7% of the gap). That missed our marks, but beat predicting no change between like cases. Against 24 measured levels of transition metals placed likewise, HSE06 was 0.18 eV off on average (13% of the gap). That passed our check. Against 9 measured levels in insulators, which are less surely assigned, HSE06 gave a value for 7, and was 0.54 eV off on average (8% of the insulator's calculated gap), mostly too low. That missed our marks, but beat predicting no change between like cases. Against 36 measured valence offsets at insulators, HSE06 was 0.73 eV off on average (36% of their size), mostly too low. That missed our marks, but beat predicting no change between like cases. HSE06's isotropic hyperfine couplings were a median of 22% from 9 measured ones. That missed our marks, but beat predicting no change between like cases."], "members": [{"member": "2 Al in place of Hf and Zr beside it", "note": "With the passivant: In charge +1 and −2 the atoms ended in different forms in HSE06 and r²SCAN, so part of their difference is one of structure. With the passivant: In HSE06's charge +2 the stack's own anions have bonded to each other (O98–O243), which takes two holes. A level that makes such a bond may be the stack's own, and the search reaches it beside only some defects.", "HSE06": 4.54, "HISS": 5.32, "TASK": 3.99, "r²SCAN": 3.69}, {"member": "2 H", "note": "In HSE06's charge +4 the passivant has left the vacancy's neighbours, and bonds only to O250 and O243. That charge's energies and levels are those of the open vacancy with the passivant beside it. In HSE06's charge +3 the passivant has left the vacancy's neighbours, and bonds only to O250 and O243. That charge's energies and levels are those of the open vacancy with the passivant beside it. With the passivant: In charge +4, +3 and +1 the atoms ended in different forms in HSE06 and r²SCAN, so part of their difference is one of structure. With the passivant: In HSE06's charge +1 the stack has rebonded well beyond the defect, and an atom over 5 Å away has moved by over 1 Å. Its energy and levels include that rearrangement.", "HSE06": 4.97, "HISS": 5.79, "TASK": 4.38, "r²SCAN": 4.16}, {"member": "2 La in place of Hf and Zr beside it", "HSE06": 4.84, "HISS": 5.63, "TASK": 4.58, "r²SCAN": 4.02}, {"member": "2 N in place of 2 O beside it", "note": "With the passivant: In HSE06's charge +6 and +5 every held start rebonded, so that the defect left the site at which it was made, or spread into the glass. A level to a charge that stayed includes that rearrangement, which needn't be undone when the carrier returns. With the passivant: In r²SCAN charge +4 lies 0.50 eV lower, by its relaxation alone, once the defect has moved to a site nearby, which isn't counted here. With the passivant: In HSE06's charge +1 and 0 a neighbouring N has moved into the vacant site and left its own, which makes another defect. So a level between such a charge and another joins two different defects. With the passivant: In HSE06 these atoms have left their sites in the clean stack, by up to 2.5 Å: in charge +4, +3, +2, +1 and 0, N263. The energies and levels of such a charge include that rearrangement. With the passivant: In charge +4 the atoms ended in different forms in HSE06 and r²SCAN, so part of their difference is one of structure. ", "HSE06": 5.25, "HISS": 6.11, "TASK": 4.63, "r²SCAN": 4.45}, {"member": "H and F", "HSE06": 5.08, "HISS": 5.86, "TASK": 4.53, "r²SCAN": 4.26}], "agreement": {"margin": 0.05, "HISS against HSE06": {"on_each_member's_sign": {"agree": 5, "disagree": 0}, "on_each_pair's_order": {"agree": 10, "disagree": 0}, "mean_difference": 0.806, "mean_absolute_difference_as_percent_of_the_mean_size": 16.3, "mean_absolute_difference_in_changes_between_members_as_percent_of_their_mean_size": 12.0}, "TASK against HSE06": {"on_each_member's_sign": {"agree": 5, "disagree": 0}, "on_each_pair's_order": {"agree": 7, "disagree": 1, "too_close_to_tell": 2}, "mean_difference": -0.514, "mean_absolute_difference_as_percent_of_the_mean_size": 10.4, "mean_absolute_difference_in_changes_between_members_as_percent_of_their_mean_size": 45.8}, "r²SCAN against HSE06": {"on_each_member's_sign": {"agree": 5, "disagree": 0}, "on_each_pair's_order": {"agree": 10, "disagree": 0}, "mean_difference": -0.82, "mean_absolute_difference_as_percent_of_the_mean_size": 16.6, "mean_absolute_difference_in_changes_between_members_as_percent_of_their_mean_size": 6.6}}}, {"quantity": "the level −1/−2 with the passivant, in eV over the valence edge of orthorhombic Hf₀.₅Zr₀.₅O₂", "methods_and_checks": ["Plane-wave PAW DFT, with waves that fade out about a cutoff of 510 eV and end at 561, the one k-point (¼, ¼, ¼) and 0.01 eV of Gaussian smearing. The meta-GGA r²SCAN and the screened hybrid HSE06 each relaxed all the atoms, at a fixed lattice. The learned potential PET-MAD proposed the forms. Each defect is in its lowest held charge, and a group such as OH is whole unless a note says otherwise. A layer's band edges are calculated apart, in the same functional on a k-mesh, and lined up by the potential at its inner atoms. They are the bulk material's, and lack a thin layer's confinement, though a monolayer's are those of the lone sheet. A crystal's have r²SCAN's shift from spin–orbit coupling, which nothing else has, and a glass's lie in the tails of its bands. Against 10 measured activation energies of H₂'s reaction with dangling bonds and of the H's loss, with zero-point terms, HSE06 was 0.35 eV off on average (16% of their size). That missed our marks, but beat predicting no change between like cases. The others' mean misses were: HISS 0.36 eV (17%), r²SCAN 0.39 eV (18%). At the Si and Ge of a channel, its barriers counted from H₂ in the gas were on average 0.33 eV too low (21%), and its energies to free an H atom 0.48 eV too high (18%). Some of the measured barriers count from H₂ dissolved in the oxide, which could move that first error by 0.1 eV (6%) either way. Those are all in Si, SiGe, SiC or SiO₂, and no other material's, passivant's or step's energy was checked. r²SCAN's anharmonic X–H stretches were on average 2.6% from 12 measured ones, some of them on free surfaces. That failed our check, as it did no better between like cases than predicting no change. Against 10 measured levels of dangling bonds at Si and SiC under SiO₂, HSE06 was 0.58 eV off on average (28% of the gap). That failed our check, as it did no better between like cases than predicting no change. On Si its +1/0 levels were on average 0.31 eV too low (28%), and its 0/−1 levels 0.13 eV too high (12%). On SiC those of a C adatom over a second-layer C, which may not be the measured centre, were 2.01 eV too high (62%). Against 46 measured levels of main-group defects in bulk crystals, placed in the middle of such stacks' channels, HSE06 gave a value for 43, and was 0.13 eV off on average (7% of the gap). That missed our marks, but beat predicting no change between like cases. Against 24 measured levels of transition metals placed likewise, HSE06 was 0.18 eV off on average (13% of the gap). That passed our check. Against 9 measured levels in insulators, which are less surely assigned, HSE06 gave a value for 7, and was 0.54 eV off on average (8% of the insulator's calculated gap), mostly too low. That missed our marks, but beat predicting no change between like cases. Against 36 measured valence offsets at insulators, HSE06 was 0.73 eV off on average (36% of their size), mostly too low. That missed our marks, but beat predicting no change between like cases. HSE06's isotropic hyperfine couplings were a median of 22% from 9 measured ones. That missed our marks, but beat predicting no change between like cases."], "members": [{"member": "2 Al in place of Hf and Zr beside it", "note": "In HSE06 these two charges are never the lowest together. With the passivant: In charge +1 and −2 the atoms ended in different forms in HSE06 and r²SCAN, so part of their difference is one of structure. With the passivant: In HSE06's charge +2 the stack's own anions have bonded to each other (O98–O243), which takes two holes. A level that makes such a bond may be the stack's own, and the search reaches it beside only some defects.", "HISS": 4.16, "TASK": 2.74, "r²SCAN": 2.59}, {"member": "2 H", "note": "In HSE06 these two charges are never the lowest together. In HSE06's charge +4 the passivant has left the vacancy's neighbours, and bonds only to O250 and O243. That charge's energies and levels are those of the open vacancy with the passivant beside it. In HSE06's charge +3 the passivant has left the vacancy's neighbours, and bonds only to O250 and O243. That charge's energies and levels are those of the open vacancy with the passivant beside it. With the passivant: In charge +4, +3 and +1 the atoms ended in different forms in HSE06 and r²SCAN, so part of their difference is one of structure. With the passivant: In HSE06's charge +1 the stack has rebonded well beyond the defect, and an atom over 5 Å away has moved by over 1 Å. Its energy and levels include that rearrangement.", "HSE06": 4.79, "HISS": 5.61, "TASK": 4.17, "r²SCAN": 3.97}, {"member": "2 La in place of Hf and Zr beside it", "note": "In HSE06 these two charges are never the lowest together.", "HSE06": 4.69, "HISS": 5.53, "TASK": 4.58, "r²SCAN": 3.99}, {"member": "2 N in place of 2 O beside it", "note": "In HSE06 these two charges are never the lowest together. With the passivant: In HSE06's charge +6 and +5 every held start rebonded, so that the defect left the site at which it was made, or spread into the glass. A level to a charge that stayed includes that rearrangement, which needn't be undone when the carrier returns. With the passivant: In r²SCAN charge +4 lies 0.50 eV lower, by its relaxation alone, once the defect has moved to a site nearby, which isn't counted here. With the passivant: In HSE06's charge +1 and 0 a neighbouring N has moved into the vacant site and left its own, which makes another defect. So a level between such a charge and another joins two different defects. With the passivant: In HSE06 these atoms have left their sites in the clean stack, by up to 2.5 Å: in charge +4, +3, +2, +1 and 0, N263. The energies and levels of such a charge include that rearrangement. With the passivant: In charge +4 the atoms ended in different forms in HSE06 and r²SCAN, so part of their difference is one of structure. ", "HSE06": 3.7, "HISS": 4.46, "TASK": 3.38}, {"member": "H and F", "note": "In HSE06 these two charges are never the lowest together.", "HSE06": 4.99, "HISS": 5.85, "TASK": 4.32, "r²SCAN": 4.17}]}, {"quantity": "the binding energy against the free atoms or radicals, in eV, with the Fermi level at mid-gap in orthorhombic Hf₀.₅Zr₀.₅O₂", "methods_and_checks": ["Plane-wave PAW DFT, with waves that fade out about a cutoff of 510 eV and end at 561, the one k-point (¼, ¼, ¼) and 0.01 eV of Gaussian smearing. The meta-GGA r²SCAN and the screened hybrid HSE06 each relaxed all the atoms, at a fixed lattice. The learned potential PET-MAD proposed the forms. Each defect is in its lowest held charge, and a group such as OH is whole unless a note says otherwise. A layer's band edges are calculated apart, in the same functional on a k-mesh, and lined up by the potential at its inner atoms. They are the bulk material's, and lack a thin layer's confinement, though a monolayer's are those of the lone sheet. A crystal's have r²SCAN's shift from spin–orbit coupling, which nothing else has, and a glass's lie in the tails of its bands. Against 10 measured activation energies of H₂'s reaction with dangling bonds and of the H's loss, with zero-point terms, HSE06 was 0.35 eV off on average (16% of their size). That missed our marks, but beat predicting no change between like cases. The others' mean misses were: HISS 0.36 eV (17%), r²SCAN 0.39 eV (18%). At the Si and Ge of a channel, its barriers counted from H₂ in the gas were on average 0.33 eV too low (21%), and its energies to free an H atom 0.48 eV too high (18%). Some of the measured barriers count from H₂ dissolved in the oxide, which could move that first error by 0.1 eV (6%) either way. Those are all in Si, SiGe, SiC or SiO₂, and no other material's, passivant's or step's energy was checked. r²SCAN's anharmonic X–H stretches were on average 2.6% from 12 measured ones, some of them on free surfaces. That failed our check, as it did no better between like cases than predicting no change. Against 10 measured levels of dangling bonds at Si and SiC under SiO₂, HSE06 was 0.58 eV off on average (28% of the gap). That failed our check, as it did no better between like cases than predicting no change. On Si its +1/0 levels were on average 0.31 eV too low (28%), and its 0/−1 levels 0.13 eV too high (12%). On SiC those of a C adatom over a second-layer C, which may not be the measured centre, were 2.01 eV too high (62%). Against 46 measured levels of main-group defects in bulk crystals, placed in the middle of such stacks' channels, HSE06 gave a value for 43, and was 0.13 eV off on average (7% of the gap). That missed our marks, but beat predicting no change between like cases. Against 24 measured levels of transition metals placed likewise, HSE06 was 0.18 eV off on average (13% of the gap). That passed our check. Against 9 measured levels in insulators, which are less surely assigned, HSE06 gave a value for 7, and was 0.54 eV off on average (8% of the insulator's calculated gap), mostly too low. That missed our marks, but beat predicting no change between like cases. Against 36 measured valence offsets at insulators, HSE06 was 0.73 eV off on average (36% of their size), mostly too low. That missed our marks, but beat predicting no change between like cases. HSE06's isotropic hyperfine couplings were a median of 22% from 9 measured ones. That missed our marks, but beat predicting no change between like cases."], "members": [{"member": "2 F", "note": "At mid-gap HSE06 has the charge +2 when bare, and 0 with the passivant. With the passivant: In HSE06's charge +2 every held start rebonded, so that the defect left the site at which it was made, or spread into the glass. A level to a charge that stayed includes that rearrangement, which needn't be undone when the carrier returns. With the passivant: In HSE06's charge +2 the stack's own anions have bonded to each other (O121–O243), which takes two holes. A level that makes such a bond may be the stack's own, and the search reaches it beside only some defects.", "HSE06": 8.29, "HISS": 8.2, "r²SCAN": 9.37}, {"member": "2 H", "note": "At mid-gap HSE06 has the charge +2 when bare, and +4 with the passivant. In HSE06's charge +4 the passivant has left the vacancy's neighbours, and bonds only to O250 and O243. That charge's energies and levels are those of the open vacancy with the passivant beside it. In HSE06's charge +3 the passivant has left the vacancy's neighbours, and bonds only to O250 and O243. That charge's energies and levels are those of the open vacancy with the passivant beside it. With the passivant: In charge +4, +3 and +1 the atoms ended in different forms in HSE06 and r²SCAN, so part of their difference is one of structure. With the passivant: In HSE06's charge +1 the stack has rebonded well beyond the defect, and an atom over 5 Å away has moved by over 1 Å. Its energy and levels include that rearrangement.", "HSE06": 4.98, "HISS": 5.39, "r²SCAN": 5.06}, {"member": "Cl", "note": "At mid-gap HSE06 has the charge +2 when bare, and +1 with the passivant. With the passivant: In HSE06 these atoms have left their sites in the clean stack, by up to 1.8 Å: in charge +2, +1, 0 and −1, Si169. The energies and levels of such a charge include that rearrangement. With the passivant: In charge 0 the atoms ended in different forms in HSE06 and r²SCAN, so part of their difference is one of structure.", "HSE06": 2.0, "HISS": 1.99, "r²SCAN": 2.45}, {"member": "F", "note": "At mid-gap HSE06 has the charge +2 when bare, and +1 with the passivant.", "HSE06": 4.99, "HISS": 5.02, "r²SCAN": 5.5}, {"member": "H", "note": "At mid-gap HSE06 has the charge +2 when bare, and +3 with the passivant. In HSE06's charge +3 the passivant has left the vacancy's neighbours, and bonds only to O199. That charge's energies and levels are those of the open vacancy with the passivant beside it. With the passivant: In HSE06 these atoms have left their sites in the clean stack, by up to 2.0 Å: in charge −1, H262. The energies and levels of such a charge include that rearrangement. With the passivant: In HSE06's charge +3 the stack has rebonded well beyond the defect, and an atom over 5 Å away has moved by over 1 Å. Its energy and levels include that rearrangement."}, {"member": "H and F", "note": "At mid-gap HSE06 has the charge +2 when bare, and +2 with the passivant.", "HSE06": 7.13, "HISS": 7.28, "r²SCAN": 7.45}, {"member": "N", "note": "At mid-gap HSE06 has the charge +2 when bare, and −1 with the passivant. In HSE06's charge +5 the passivant has left the vacancy's neighbours, and bonds only to O225 and O229. The vacancy has itself moved or spread, so that charge's energies and levels include a rearrangement, which the bare defect's may lack. In HSE06's charge +4 the passivant has left the vacancy's neighbours, and bonds only to O225. That charge's energies and levels are those of the open vacancy with the passivant beside it. With the passivant: In HSE06 these atoms have left their sites in the clean stack, by up to 3.1 Å: in charge +5, +4, +3, +2 and +1, O225. The energies and levels of such a charge include that rearrangement. ", "HSE06": 3.61, "HISS": 2.99, "r²SCAN": 4.43}, {"member": "NH", "note": "At mid-gap HSE06 has the charge +2 when bare, and 0 with the passivant. In HSE06's charge +6 the group has come apart, as H263 has left it. In HSE06's charge +6 the passivant has left the vacancy's neighbours, and bonds only to O225. The vacancy has itself moved or spread, so that charge's energies and levels include a rearrangement, which the bare defect's may lack. In HSE06's charge +5 the group has come apart, as H263 has left it. In HSE06's charge +5 the passivant has left the vacancy's neighbours, and bonds only to O225. The vacancy has itself moved or spread, so that charge's energies and levels include a rearrangement, which the bare defect's may lack. In HSE06's charge +4 the group has come apart, as H263 has left it. In HSE06's charge +4 the passivated vacancy has moved or spread, by the test that the bare one has. Such a charge's energies and levels include that rearrangement. With the passivant: In HSE06 these atoms have left their sites in the clean stack, by up to 3.1 Å: in charge +6 and +5, O225 and O243; in charge +4, +3 and +2, O225. The energies and levels of such a charge include that rearrangement. ", "HSE06": 4.11, "HISS": 3.88, "r²SCAN": 4.74}, {"member": "S", "note": "At mid-gap HSE06 has the charge +2 when bare, and 0 with the passivant. In HSE06's charge +6 the passivant has left the vacancy's neighbours, and bonds only to O225, O229 and O235. The vacancy has itself moved or spread, so that charge's energies and levels include a rearrangement, which the bare defect's may lack. In HSE06's charge +5 the passivant has left the vacancy's neighbours, and bonds only to O225 and O229. The vacancy has itself moved or spread, so that charge's energies and levels include a rearrangement, which the bare defect's may lack. In HSE06's charge +4 the passivated vacancy has moved or spread, by the test that the bare one has. Such a charge's energies and levels include that rearrangement. With the passivant: In HSE06 these atoms have left their sites in the clean stack, by up to 3.2 Å: in charge +6 and +5, O225; in charge +4, S262 and O225; in charge +3, S262. The energies and levels of such a charge include that rearrangement. ", "HSE06": 1.58, "HISS": 1.27, "r²SCAN": 2.26}]}, {"quantity": "the level +4/+3 with the passivant, in eV over the valence edge of orthorhombic Hf₀.₅Zr₀.₅O₂", "methods_and_checks": ["Plane-wave PAW DFT, with waves that fade out about a cutoff of 510 eV and end at 561, the one k-point (¼, ¼, ¼) and 0.01 eV of Gaussian smearing. The meta-GGA r²SCAN and the screened hybrid HSE06 each relaxed all the atoms, at a fixed lattice. The learned potential PET-MAD proposed the forms. Each defect is in its lowest held charge, and a group such as OH is whole unless a note says otherwise. A layer's band edges are calculated apart, in the same functional on a k-mesh, and lined up by the potential at its inner atoms. They are the bulk material's, and lack a thin layer's confinement, though a monolayer's are those of the lone sheet. A crystal's have r²SCAN's shift from spin–orbit coupling, which nothing else has, and a glass's lie in the tails of its bands. Against 10 measured activation energies of H₂'s reaction with dangling bonds and of the H's loss, with zero-point terms, HSE06 was 0.35 eV off on average (16% of their size). That missed our marks, but beat predicting no change between like cases. The others' mean misses were: HISS 0.36 eV (17%), r²SCAN 0.39 eV (18%). At the Si and Ge of a channel, its barriers counted from H₂ in the gas were on average 0.33 eV too low (21%), and its energies to free an H atom 0.48 eV too high (18%). Some of the measured barriers count from H₂ dissolved in the oxide, which could move that first error by 0.1 eV (6%) either way. Those are all in Si, SiGe, SiC or SiO₂, and no other material's, passivant's or step's energy was checked. r²SCAN's anharmonic X–H stretches were on average 2.6% from 12 measured ones, some of them on free surfaces. That failed our check, as it did no better between like cases than predicting no change. Against 10 measured levels of dangling bonds at Si and SiC under SiO₂, HSE06 was 0.58 eV off on average (28% of the gap). That failed our check, as it did no better between like cases than predicting no change. On Si its +1/0 levels were on average 0.31 eV too low (28%), and its 0/−1 levels 0.13 eV too high (12%). On SiC those of a C adatom over a second-layer C, which may not be the measured centre, were 2.01 eV too high (62%). Against 46 measured levels of main-group defects in bulk crystals, placed in the middle of such stacks' channels, HSE06 gave a value for 43, and was 0.13 eV off on average (7% of the gap). That missed our marks, but beat predicting no change between like cases. Against 24 measured levels of transition metals placed likewise, HSE06 was 0.18 eV off on average (13% of the gap). That passed our check. Against 9 measured levels in insulators, which are less surely assigned, HSE06 gave a value for 7, and was 0.54 eV off on average (8% of the insulator's calculated gap), mostly too low. That missed our marks, but beat predicting no change between like cases. Against 36 measured valence offsets at insulators, HSE06 was 0.73 eV off on average (36% of their size), mostly too low. That missed our marks, but beat predicting no change between like cases. HSE06's isotropic hyperfine couplings were a median of 22% from 9 measured ones. That missed our marks, but beat predicting no change between like cases."], "members": [{"member": "2 H", "note": "In HSE06 these two charges are never the lowest together. In HSE06's charge +4 the passivant has left the vacancy's neighbours, and bonds only to O250 and O243. That charge's energies and levels are those of the open vacancy with the passivant beside it. In HSE06's charge +3 the passivant has left the vacancy's neighbours, and bonds only to O250 and O243. That charge's energies and levels are those of the open vacancy with the passivant beside it. With the passivant: In charge +4, +3 and +1 the atoms ended in different forms in HSE06 and r²SCAN, so part of their difference is one of structure. With the passivant: In HSE06's charge +1 the stack has rebonded well beyond the defect, and an atom over 5 Å away has moved by over 1 Å. Its energy and levels include that rearrangement.", "HSE06": 4.15, "HISS": 4.64, "TASK": 3.79, "r²SCAN": 3.91}, {"member": "2 N in place of 2 O beside it", "note": "In HSE06 these two charges are never the lowest together. With the passivant: In HSE06's charge +6 and +5 every held start rebonded, so that the defect left the site at which it was made, or spread into the glass. A level to a charge that stayed includes that rearrangement, which needn't be undone when the carrier returns. With the passivant: In r²SCAN charge +4 lies 0.50 eV lower, by its relaxation alone, once the defect has moved to a site nearby, which isn't counted here. With the passivant: In HSE06's charge +1 and 0 a neighbouring N has moved into the vacant site and left its own, which makes another defect. So a level between such a charge and another joins two different defects. With the passivant: In HSE06 these atoms have left their sites in the clean stack, by up to 2.5 Å: in charge +4, +3, +2, +1 and 0, N263. The energies and levels of such a charge include that rearrangement. With the passivant: In charge +4 the atoms ended in different forms in HSE06 and r²SCAN, so part of their difference is one of structure. ", "HSE06": 0.84, "HISS": 1.3, "TASK": 0.56, "r²SCAN": 0.06}, {"member": "N", "note": "In HSE06 these two charges are never the lowest together. In HSE06's charge +5 the passivant has left the vacancy's neighbours, and bonds only to O225 and O229. The vacancy has itself moved or spread, so that charge's energies and levels include a rearrangement, which the bare defect's may lack. In HSE06's charge +4 the passivant has left the vacancy's neighbours, and bonds only to O225. That charge's energies and levels are those of the open vacancy with the passivant beside it. With the passivant: In HSE06 these atoms have left their sites in the clean stack, by up to 3.1 Å: in charge +5, +4, +3, +2 and +1, O225. The energies and levels of such a charge include that rearrangement. ", "HSE06": 1.65, "HISS": 2.04, "TASK": 1.07, "r²SCAN": 0.82}, {"member": "NH", "note": "In HSE06 these two charges are never the lowest together. In HSE06's charge +6 the group has come apart, as H263 has left it. In HSE06's charge +6 the passivant has left the vacancy's neighbours, and bonds only to O225. The vacancy has itself moved or spread, so that charge's energies and levels include a rearrangement, which the bare defect's may lack. In HSE06's charge +5 the group has come apart, as H263 has left it. In HSE06's charge +5 the passivant has left the vacancy's neighbours, and bonds only to O225. The vacancy has itself moved or spread, so that charge's energies and levels include a rearrangement, which the bare defect's may lack. In HSE06's charge +4 the group has come apart, as H263 has left it. In HSE06's charge +4 the passivated vacancy has moved or spread, by the test that the bare one has. Such a charge's energies and levels include that rearrangement. With the passivant: In HSE06 these atoms have left their sites in the clean stack, by up to 3.1 Å: in charge +6 and +5, O225 and O243; in charge +4, +3 and +2, O225. The energies and levels of such a charge include that rearrangement. ", "HSE06": 1.91, "HISS": 2.45, "TASK": 1.62, "r²SCAN": 1.17}, {"member": "S", "note": "In HSE06 these two charges are never the lowest together. In HSE06's charge +6 the passivant has left the vacancy's neighbours, and bonds only to O225, O229 and O235. The vacancy has itself moved or spread, so that charge's energies and levels include a rearrangement, which the bare defect's may lack. In HSE06's charge +5 the passivant has left the vacancy's neighbours, and bonds only to O225 and O229. The vacancy has itself moved or spread, so that charge's energies and levels include a rearrangement, which the bare defect's may lack. In HSE06's charge +4 the passivated vacancy has moved or spread, by the test that the bare one has. Such a charge's energies and levels include that rearrangement. With the passivant: In HSE06 these atoms have left their sites in the clean stack, by up to 3.2 Å: in charge +6 and +5, O225; in charge +4, S262 and O225; in charge +3, S262. The energies and levels of such a charge include that rearrangement. ", "HSE06": 3.52, "HISS": 4.06, "TASK": 3.0}], "agreement": {"margin": 0.05, "HISS against HSE06": {"on_each_member's_sign": {"agree": 5, "disagree": 0}, "on_each_pair's_order": {"agree": 10, "disagree": 0}, "mean_difference": 0.484, "mean_absolute_difference_as_percent_of_the_mean_size": 20.0, "mean_absolute_difference_in_changes_between_members_as_percent_of_their_mean_size": 4.5}, "TASK against HSE06": {"on_each_member's_sign": {"agree": 5, "disagree": 0}, "on_each_pair's_order": {"agree": 10, "disagree": 0}, "mean_difference": -0.406, "mean_absolute_difference_as_percent_of_the_mean_size": 16.8, "mean_absolute_difference_in_changes_between_members_as_percent_of_their_mean_size": 9.8}, "r²SCAN against HSE06": {"on_each_member's_sign": {"agree": 4, "disagree": 0}, "on_each_pair's_order": {"agree": 6, "disagree": 0}, "mean_difference": -0.648, "mean_absolute_difference_as_percent_of_the_mean_size": 30.3, "mean_absolute_difference_in_changes_between_members_as_percent_of_their_mean_size": 17.8}}}, {"quantity": "the level +4/+2 with the passivant, in eV over the valence edge of orthorhombic Hf₀.₅Zr₀.₅O₂", "methods_and_checks": ["Plane-wave PAW DFT, with waves that fade out about a cutoff of 510 eV and end at 561, the one k-point (¼, ¼, ¼) and 0.01 eV of Gaussian smearing. The meta-GGA r²SCAN and the screened hybrid HSE06 each relaxed all the atoms, at a fixed lattice. The learned potential PET-MAD proposed the forms. Each defect is in its lowest held charge, and a group such as OH is whole unless a note says otherwise. A layer's band edges are calculated apart, in the same functional on a k-mesh, and lined up by the potential at its inner atoms. They are the bulk material's, and lack a thin layer's confinement, though a monolayer's are those of the lone sheet. A crystal's have r²SCAN's shift from spin–orbit coupling, which nothing else has, and a glass's lie in the tails of its bands. Against 10 measured activation energies of H₂'s reaction with dangling bonds and of the H's loss, with zero-point terms, HSE06 was 0.35 eV off on average (16% of their size). That missed our marks, but beat predicting no change between like cases. The others' mean misses were: HISS 0.36 eV (17%), r²SCAN 0.39 eV (18%). At the Si and Ge of a channel, its barriers counted from H₂ in the gas were on average 0.33 eV too low (21%), and its energies to free an H atom 0.48 eV too high (18%). Some of the measured barriers count from H₂ dissolved in the oxide, which could move that first error by 0.1 eV (6%) either way. Those are all in Si, SiGe, SiC or SiO₂, and no other material's, passivant's or step's energy was checked. r²SCAN's anharmonic X–H stretches were on average 2.6% from 12 measured ones, some of them on free surfaces. That failed our check, as it did no better between like cases than predicting no change. Against 10 measured levels of dangling bonds at Si and SiC under SiO₂, HSE06 was 0.58 eV off on average (28% of the gap). That failed our check, as it did no better between like cases than predicting no change. On Si its +1/0 levels were on average 0.31 eV too low (28%), and its 0/−1 levels 0.13 eV too high (12%). On SiC those of a C adatom over a second-layer C, which may not be the measured centre, were 2.01 eV too high (62%). Against 46 measured levels of main-group defects in bulk crystals, placed in the middle of such stacks' channels, HSE06 gave a value for 43, and was 0.13 eV off on average (7% of the gap). That missed our marks, but beat predicting no change between like cases. Against 24 measured levels of transition metals placed likewise, HSE06 was 0.18 eV off on average (13% of the gap). That passed our check. Against 9 measured levels in insulators, which are less surely assigned, HSE06 gave a value for 7, and was 0.54 eV off on average (8% of the insulator's calculated gap), mostly too low. That missed our marks, but beat predicting no change between like cases. Against 36 measured valence offsets at insulators, HSE06 was 0.73 eV off on average (36% of their size), mostly too low. That missed our marks, but beat predicting no change between like cases. HSE06's isotropic hyperfine couplings were a median of 22% from 9 measured ones. That missed our marks, but beat predicting no change between like cases."], "members": [{"member": "2 H", "note": "In HSE06's charge +4 the passivant has left the vacancy's neighbours, and bonds only to O250 and O243. That charge's energies and levels are those of the open vacancy with the passivant beside it. In HSE06's charge +3 the passivant has left the vacancy's neighbours, and bonds only to O250 and O243. That charge's energies and levels are those of the open vacancy with the passivant beside it. With the passivant: In charge +4, +3 and +1 the atoms ended in different forms in HSE06 and r²SCAN, so part of their difference is one of structure. With the passivant: In HSE06's charge +1 the stack has rebonded well beyond the defect, and an atom over 5 Å away has moved by over 1 Å. Its energy and levels include that rearrangement.", "HSE06": 2.81, "HISS": 3.41, "TASK": 2.03, "r²SCAN": 1.98}, {"member": "S", "note": "In HSE06's charge +6 the passivant has left the vacancy's neighbours, and bonds only to O225, O229 and O235. The vacancy has itself moved or spread, so that charge's energies and levels include a rearrangement, which the bare defect's may lack. In HSE06's charge +5 the passivant has left the vacancy's neighbours, and bonds only to O225 and O229. The vacancy has itself moved or spread, so that charge's energies and levels include a rearrangement, which the bare defect's may lack. In HSE06's charge +4 the passivated vacancy has moved or spread, by the test that the bare one has. Such a charge's energies and levels include that rearrangement. With the passivant: In HSE06 these atoms have left their sites in the clean stack, by up to 3.2 Å: in charge +6 and +5, O225; in charge +4, S262 and O225; in charge +3, S262. The energies and levels of such a charge include that rearrangement. ", "HSE06": 2.45, "HISS": 2.99, "TASK": 1.78}], "agreement": {"margin": 0.05, "HISS against HSE06": {"on_each_member's_sign": {"agree": 2, "disagree": 0}, "on_each_pair's_order": {"agree": 1, "disagree": 0}, "mean_absolute_difference_as_percent_of_the_mean_size": 21.7, "mean_absolute_difference_in_changes_between_members_as_percent_of_their_mean_size": 16.7}, "TASK against HSE06": {"on_each_member's_sign": {"agree": 2, "disagree": 0}, "on_each_pair's_order": {"agree": 1, "disagree": 0}, "mean_difference": -0.725, "mean_absolute_difference_as_percent_of_the_mean_size": 27.6, "mean_absolute_difference_in_changes_between_members_as_percent_of_their_mean_size": 30.6}}}, {"quantity": "the level +3/+2 with the passivant, in eV over the valence edge of orthorhombic Hf₀.₅Zr₀.₅O₂", "methods_and_checks": ["Plane-wave PAW DFT, with waves that fade out about a cutoff of 510 eV and end at 561, the one k-point (¼, ¼, ¼) and 0.01 eV of Gaussian smearing. The meta-GGA r²SCAN and the screened hybrid HSE06 each relaxed all the atoms, at a fixed lattice. The learned potential PET-MAD proposed the forms. Each defect is in its lowest held charge, and a group such as OH is whole unless a note says otherwise. A layer's band edges are calculated apart, in the same functional on a k-mesh, and lined up by the potential at its inner atoms. They are the bulk material's, and lack a thin layer's confinement, though a monolayer's are those of the lone sheet. A crystal's have r²SCAN's shift from spin–orbit coupling, which nothing else has, and a glass's lie in the tails of its bands. Against 10 measured activation energies of H₂'s reaction with dangling bonds and of the H's loss, with zero-point terms, HSE06 was 0.35 eV off on average (16% of their size). That missed our marks, but beat predicting no change between like cases. The others' mean misses were: HISS 0.36 eV (17%), r²SCAN 0.39 eV (18%). At the Si and Ge of a channel, its barriers counted from H₂ in the gas were on average 0.33 eV too low (21%), and its energies to free an H atom 0.48 eV too high (18%). Some of the measured barriers count from H₂ dissolved in the oxide, which could move that first error by 0.1 eV (6%) either way. Those are all in Si, SiGe, SiC or SiO₂, and no other material's, passivant's or step's energy was checked. r²SCAN's anharmonic X–H stretches were on average 2.6% from 12 measured ones, some of them on free surfaces. That failed our check, as it did no better between like cases than predicting no change. Against 10 measured levels of dangling bonds at Si and SiC under SiO₂, HSE06 was 0.58 eV off on average (28% of the gap). That failed our check, as it did no better between like cases than predicting no change. On Si its +1/0 levels were on average 0.31 eV too low (28%), and its 0/−1 levels 0.13 eV too high (12%). On SiC those of a C adatom over a second-layer C, which may not be the measured centre, were 2.01 eV too high (62%). Against 46 measured levels of main-group defects in bulk crystals, placed in the middle of such stacks' channels, HSE06 gave a value for 43, and was 0.13 eV off on average (7% of the gap). That missed our marks, but beat predicting no change between like cases. Against 24 measured levels of transition metals placed likewise, HSE06 was 0.18 eV off on average (13% of the gap). That passed our check. Against 9 measured levels in insulators, which are less surely assigned, HSE06 gave a value for 7, and was 0.54 eV off on average (8% of the insulator's calculated gap), mostly too low. That missed our marks, but beat predicting no change between like cases. Against 36 measured valence offsets at insulators, HSE06 was 0.73 eV off on average (36% of their size), mostly too low. That missed our marks, but beat predicting no change between like cases. HSE06's isotropic hyperfine couplings were a median of 22% from 9 measured ones. That missed our marks, but beat predicting no change between like cases."], "members": [{"member": "2 H", "note": "In HSE06 these two charges are never the lowest together. In HSE06's charge +4 the passivant has left the vacancy's neighbours, and bonds only to O250 and O243. That charge's energies and levels are those of the open vacancy with the passivant beside it. In HSE06's charge +3 the passivant has left the vacancy's neighbours, and bonds only to O250 and O243. That charge's energies and levels are those of the open vacancy with the passivant beside it. With the passivant: In charge +4, +3 and +1 the atoms ended in different forms in HSE06 and r²SCAN, so part of their difference is one of structure. With the passivant: In HSE06's charge +1 the stack has rebonded well beyond the defect, and an atom over 5 Å away has moved by over 1 Å. Its energy and levels include that rearrangement.", "HSE06": 1.47, "HISS": 2.17, "r²SCAN": 0.05}, {"member": "2 N in place of 2 O beside it", "note": "In HSE06 these two charges are never the lowest together. With the passivant: In HSE06's charge +6 and +5 every held start rebonded, so that the defect left the site at which it was made, or spread into the glass. A level to a charge that stayed includes that rearrangement, which needn't be undone when the carrier returns. With the passivant: In r²SCAN charge +4 lies 0.50 eV lower, by its relaxation alone, once the defect has moved to a site nearby, which isn't counted here. With the passivant: In HSE06's charge +1 and 0 a neighbouring N has moved into the vacant site and left its own, which makes another defect. So a level between such a charge and another joins two different defects. With the passivant: In HSE06 these atoms have left their sites in the clean stack, by up to 2.5 Å: in charge +4, +3, +2, +1 and 0, N263. The energies and levels of such a charge include that rearrangement. With the passivant: In charge +4 the atoms ended in different forms in HSE06 and r²SCAN, so part of their difference is one of structure. ", "HSE06": 1.95, "HISS": 2.5, "TASK": 1.4, "r²SCAN": 1.17}, {"member": "Cl", "note": "In HSE06 these two charges are never the lowest together. With the passivant: In HSE06 these atoms have left their sites in the clean stack, by up to 1.8 Å: in charge +2, +1, 0 and −1, Si169. The energies and levels of such a charge include that rearrangement. With the passivant: In charge 0 the atoms ended in different forms in HSE06 and r²SCAN, so part of their difference is one of structure.", "HSE06": 1.03, "HISS": 1.61, "TASK": 0.15}, {"member": "N", "note": "In HSE06 these two charges are never the lowest together. In HSE06's charge +5 the passivant has left the vacancy's neighbours, and bonds only to O225 and O229. The vacancy has itself moved or spread, so that charge's energies and levels include a rearrangement, which the bare defect's may lack. In HSE06's charge +4 the passivant has left the vacancy's neighbours, and bonds only to O225. That charge's energies and levels are those of the open vacancy with the passivant beside it. With the passivant: In HSE06 these atoms have left their sites in the clean stack, by up to 3.1 Å: in charge +5, +4, +3, +2 and +1, O225. The energies and levels of such a charge include that rearrangement. ", "HSE06": 2.26, "HISS": 2.83, "TASK": 2.21, "r²SCAN": 1.55}, {"member": "NH", "note": "In HSE06 these two charges are never the lowest together. In HSE06's charge +6 the group has come apart, as H263 has left it. In HSE06's charge +6 the passivant has left the vacancy's neighbours, and bonds only to O225. The vacancy has itself moved or spread, so that charge's energies and levels include a rearrangement, which the bare defect's may lack. In HSE06's charge +5 the group has come apart, as H263 has left it. In HSE06's charge +5 the passivant has left the vacancy's neighbours, and bonds only to O225. The vacancy has itself moved or spread, so that charge's energies and levels include a rearrangement, which the bare defect's may lack. In HSE06's charge +4 the group has come apart, as H263 has left it. In HSE06's charge +4 the passivated vacancy has moved or spread, by the test that the bare one has. Such a charge's energies and levels include that rearrangement. With the passivant: In HSE06 these atoms have left their sites in the clean stack, by up to 3.1 Å: in charge +6 and +5, O225 and O243; in charge +4, +3 and +2, O225. The energies and levels of such a charge include that rearrangement. ", "HSE06": 1.8, "HISS": 2.43, "r²SCAN": 1.07}, {"member": "S", "note": "In HSE06 these two charges are never the lowest together. In HSE06's charge +6 the passivant has left the vacancy's neighbours, and bonds only to O225, O229 and O235. The vacancy has itself moved or spread, so that charge's energies and levels include a rearrangement, which the bare defect's may lack. In HSE06's charge +5 the passivant has left the vacancy's neighbours, and bonds only to O225 and O229. The vacancy has itself moved or spread, so that charge's energies and levels include a rearrangement, which the bare defect's may lack. In HSE06's charge +4 the passivated vacancy has moved or spread, by the test that the bare one has. Such a charge's energies and levels include that rearrangement. With the passivant: In HSE06 these atoms have left their sites in the clean stack, by up to 3.2 Å: in charge +6 and +5, O225; in charge +4, S262 and O225; in charge +3, S262. The energies and levels of such a charge include that rearrangement. ", "HSE06": 1.38, "HISS": 1.91}]}, {"quantity": "the level +6/+5 with the passivant, in eV over the valence edge of orthorhombic Hf₀.₅Zr₀.₅O₂", "methods_and_checks": ["Plane-wave PAW DFT, with waves that fade out about a cutoff of 510 eV and end at 561, the one k-point (¼, ¼, ¼) and 0.01 eV of Gaussian smearing. The meta-GGA r²SCAN and the screened hybrid HSE06 each relaxed all the atoms, at a fixed lattice. The learned potential PET-MAD proposed the forms. Each defect is in its lowest held charge, and a group such as OH is whole unless a note says otherwise. A layer's band edges are calculated apart, in the same functional on a k-mesh, and lined up by the potential at its inner atoms. They are the bulk material's, and lack a thin layer's confinement, though a monolayer's are those of the lone sheet. A crystal's have r²SCAN's shift from spin–orbit coupling, which nothing else has, and a glass's lie in the tails of its bands. Against 10 measured activation energies of H₂'s reaction with dangling bonds and of the H's loss, with zero-point terms, HSE06 was 0.35 eV off on average (16% of their size). That missed our marks, but beat predicting no change between like cases. The others' mean misses were: HISS 0.36 eV (17%), r²SCAN 0.39 eV (18%). At the Si and Ge of a channel, its barriers counted from H₂ in the gas were on average 0.33 eV too low (21%), and its energies to free an H atom 0.48 eV too high (18%). Some of the measured barriers count from H₂ dissolved in the oxide, which could move that first error by 0.1 eV (6%) either way. Those are all in Si, SiGe, SiC or SiO₂, and no other material's, passivant's or step's energy was checked. r²SCAN's anharmonic X–H stretches were on average 2.6% from 12 measured ones, some of them on free surfaces. That failed our check, as it did no better between like cases than predicting no change. Against 10 measured levels of dangling bonds at Si and SiC under SiO₂, HSE06 was 0.58 eV off on average (28% of the gap). That failed our check, as it did no better between like cases than predicting no change. On Si its +1/0 levels were on average 0.31 eV too low (28%), and its 0/−1 levels 0.13 eV too high (12%). On SiC those of a C adatom over a second-layer C, which may not be the measured centre, were 2.01 eV too high (62%). Against 46 measured levels of main-group defects in bulk crystals, placed in the middle of such stacks' channels, HSE06 gave a value for 43, and was 0.13 eV off on average (7% of the gap). That missed our marks, but beat predicting no change between like cases. Against 24 measured levels of transition metals placed likewise, HSE06 was 0.18 eV off on average (13% of the gap). That passed our check. Against 9 measured levels in insulators, which are less surely assigned, HSE06 gave a value for 7, and was 0.54 eV off on average (8% of the insulator's calculated gap), mostly too low. That missed our marks, but beat predicting no change between like cases. Against 36 measured valence offsets at insulators, HSE06 was 0.73 eV off on average (36% of their size), mostly too low. That missed our marks, but beat predicting no change between like cases. HSE06's isotropic hyperfine couplings were a median of 22% from 9 measured ones. That missed our marks, but beat predicting no change between like cases."], "members": [{"member": "2 N in place of 2 O beside it", "note": "With the passivant: In HSE06's charge +6 and +5 every held start rebonded, so that the defect left the site at which it was made, or spread into the glass. A level to a charge that stayed includes that rearrangement, which needn't be undone when the carrier returns. With the passivant: In r²SCAN charge +4 lies 0.50 eV lower, by its relaxation alone, once the defect has moved to a site nearby, which isn't counted here. With the passivant: In HSE06's charge +1 and 0 a neighbouring N has moved into the vacant site and left its own, which makes another defect. So a level between such a charge and another joins two different defects. With the passivant: In HSE06 these atoms have left their sites in the clean stack, by up to 2.5 Å: in charge +4, +3, +2, +1 and 0, N263. The energies and levels of such a charge include that rearrangement. With the passivant: In charge +4 the atoms ended in different forms in HSE06 and r²SCAN, so part of their difference is one of structure. "}, {"member": "NH", "note": "In HSE06's charge +6 the group has come apart, as H263 has left it. In HSE06's charge +6 the passivant has left the vacancy's neighbours, and bonds only to O225. The vacancy has itself moved or spread, so that charge's energies and levels include a rearrangement, which the bare defect's may lack. In HSE06's charge +5 the group has come apart, as H263 has left it. In HSE06's charge +5 the passivant has left the vacancy's neighbours, and bonds only to O225. The vacancy has itself moved or spread, so that charge's energies and levels include a rearrangement, which the bare defect's may lack. In HSE06's charge +4 the group has come apart, as H263 has left it. In HSE06's charge +4 the passivated vacancy has moved or spread, by the test that the bare one has. Such a charge's energies and levels include that rearrangement. With the passivant: In HSE06 these atoms have left their sites in the clean stack, by up to 3.1 Å: in charge +6 and +5, O225 and O243; in charge +4, +3 and +2, O225. The energies and levels of such a charge include that rearrangement. ", "HISS": 0.6}, {"member": "S", "note": "In HSE06's charge +6 the passivant has left the vacancy's neighbours, and bonds only to O225, O229 and O235. The vacancy has itself moved or spread, so that charge's energies and levels include a rearrangement, which the bare defect's may lack. In HSE06's charge +5 the passivant has left the vacancy's neighbours, and bonds only to O225 and O229. The vacancy has itself moved or spread, so that charge's energies and levels include a rearrangement, which the bare defect's may lack. In HSE06's charge +4 the passivated vacancy has moved or spread, by the test that the bare one has. Such a charge's energies and levels include that rearrangement. With the passivant: In HSE06 these atoms have left their sites in the clean stack, by up to 3.2 Å: in charge +6 and +5, O225; in charge +4, S262 and O225; in charge +3, S262. The energies and levels of such a charge include that rearrangement. "}]}, {"quantity": "the level +5/+4 with the passivant, in eV over the valence edge of orthorhombic Hf₀.₅Zr₀.₅O₂", "methods_and_checks": ["Plane-wave PAW DFT, with waves that fade out about a cutoff of 510 eV and end at 561, the one k-point (¼, ¼, ¼) and 0.01 eV of Gaussian smearing. The meta-GGA r²SCAN and the screened hybrid HSE06 each relaxed all the atoms, at a fixed lattice. The learned potential PET-MAD proposed the forms. Each defect is in its lowest held charge, and a group such as OH is whole unless a note says otherwise. A layer's band edges are calculated apart, in the same functional on a k-mesh, and lined up by the potential at its inner atoms. They are the bulk material's, and lack a thin layer's confinement, though a monolayer's are those of the lone sheet. A crystal's have r²SCAN's shift from spin–orbit coupling, which nothing else has, and a glass's lie in the tails of its bands. Against 10 measured activation energies of H₂'s reaction with dangling bonds and of the H's loss, with zero-point terms, HSE06 was 0.35 eV off on average (16% of their size). That missed our marks, but beat predicting no change between like cases. The others' mean misses were: HISS 0.36 eV (17%), r²SCAN 0.39 eV (18%). At the Si and Ge of a channel, its barriers counted from H₂ in the gas were on average 0.33 eV too low (21%), and its energies to free an H atom 0.48 eV too high (18%). Some of the measured barriers count from H₂ dissolved in the oxide, which could move that first error by 0.1 eV (6%) either way. Those are all in Si, SiGe, SiC or SiO₂, and no other material's, passivant's or step's energy was checked. r²SCAN's anharmonic X–H stretches were on average 2.6% from 12 measured ones, some of them on free surfaces. That failed our check, as it did no better between like cases than predicting no change. Against 10 measured levels of dangling bonds at Si and SiC under SiO₂, HSE06 was 0.58 eV off on average (28% of the gap). That failed our check, as it did no better between like cases than predicting no change. On Si its +1/0 levels were on average 0.31 eV too low (28%), and its 0/−1 levels 0.13 eV too high (12%). On SiC those of a C adatom over a second-layer C, which may not be the measured centre, were 2.01 eV too high (62%). Against 46 measured levels of main-group defects in bulk crystals, placed in the middle of such stacks' channels, HSE06 gave a value for 43, and was 0.13 eV off on average (7% of the gap). That missed our marks, but beat predicting no change between like cases. Against 24 measured levels of transition metals placed likewise, HSE06 was 0.18 eV off on average (13% of the gap). That passed our check. Against 9 measured levels in insulators, which are less surely assigned, HSE06 gave a value for 7, and was 0.54 eV off on average (8% of the insulator's calculated gap), mostly too low. That missed our marks, but beat predicting no change between like cases. Against 36 measured valence offsets at insulators, HSE06 was 0.73 eV off on average (36% of their size), mostly too low. That missed our marks, but beat predicting no change between like cases. HSE06's isotropic hyperfine couplings were a median of 22% from 9 measured ones. That missed our marks, but beat predicting no change between like cases."], "members": [{"member": "2 N in place of 2 O beside it", "note": "In HSE06 these two charges are never the lowest together. With the passivant: In HSE06's charge +6 and +5 every held start rebonded, so that the defect left the site at which it was made, or spread into the glass. A level to a charge that stayed includes that rearrangement, which needn't be undone when the carrier returns. With the passivant: In r²SCAN charge +4 lies 0.50 eV lower, by its relaxation alone, once the defect has moved to a site nearby, which isn't counted here. With the passivant: In HSE06's charge +1 and 0 a neighbouring N has moved into the vacant site and left its own, which makes another defect. So a level between such a charge and another joins two different defects. With the passivant: In HSE06 these atoms have left their sites in the clean stack, by up to 2.5 Å: in charge +4, +3, +2, +1 and 0, N263. The energies and levels of such a charge include that rearrangement. With the passivant: In charge +4 the atoms ended in different forms in HSE06 and r²SCAN, so part of their difference is one of structure. ", "HSE06": 2.55, "HISS": 3.06, "TASK": 1.69, "r²SCAN": 1.66}, {"member": "N", "note": "In HSE06 these two charges are never the lowest together. In HSE06's charge +5 the passivant has left the vacancy's neighbours, and bonds only to O225 and O229. The vacancy has itself moved or spread, so that charge's energies and levels include a rearrangement, which the bare defect's may lack. In HSE06's charge +4 the passivant has left the vacancy's neighbours, and bonds only to O225. That charge's energies and levels are those of the open vacancy with the passivant beside it. With the passivant: In HSE06 these atoms have left their sites in the clean stack, by up to 3.1 Å: in charge +5, +4, +3, +2 and +1, O225. The energies and levels of such a charge include that rearrangement. ", "HSE06": 2.02, "HISS": 2.56, "TASK": 1.11, "r²SCAN": 1.14}, {"member": "NH", "note": "In HSE06's charge +6 the group has come apart, as H263 has left it. In HSE06's charge +6 the passivant has left the vacancy's neighbours, and bonds only to O225. The vacancy has itself moved or spread, so that charge's energies and levels include a rearrangement, which the bare defect's may lack. In HSE06's charge +5 the group has come apart, as H263 has left it. In HSE06's charge +5 the passivant has left the vacancy's neighbours, and bonds only to O225. The vacancy has itself moved or spread, so that charge's energies and levels include a rearrangement, which the bare defect's may lack. In HSE06's charge +4 the group has come apart, as H263 has left it. In HSE06's charge +4 the passivated vacancy has moved or spread, by the test that the bare one has. Such a charge's energies and levels include that rearrangement. With the passivant: In HSE06 these atoms have left their sites in the clean stack, by up to 3.1 Å: in charge +6 and +5, O225 and O243; in charge +4, +3 and +2, O225. The energies and levels of such a charge include that rearrangement. ", "HSE06": 1.41, "HISS": 1.7, "TASK": 1.09, "r²SCAN": 0.48}, {"member": "S", "note": "In HSE06's charge +6 the passivant has left the vacancy's neighbours, and bonds only to O225, O229 and O235. The vacancy has itself moved or spread, so that charge's energies and levels include a rearrangement, which the bare defect's may lack. In HSE06's charge +5 the passivant has left the vacancy's neighbours, and bonds only to O225 and O229. The vacancy has itself moved or spread, so that charge's energies and levels include a rearrangement, which the bare defect's may lack. In HSE06's charge +4 the passivated vacancy has moved or spread, by the test that the bare one has. Such a charge's energies and levels include that rearrangement. With the passivant: In HSE06 these atoms have left their sites in the clean stack, by up to 3.2 Å: in charge +6 and +5, O225; in charge +4, S262 and O225; in charge +3, S262. The energies and levels of such a charge include that rearrangement. ", "HSE06": 1.74, "HISS": 2.32, "TASK": 1.29}], "agreement": {"margin": 0.05, "HISS against HSE06": {"on_each_member's_sign": {"agree": 4, "disagree": 0}, "on_each_pair's_order": {"agree": 6, "disagree": 0}, "mean_difference": 0.48, "mean_absolute_difference_as_percent_of_the_mean_size": 24.9, "mean_absolute_difference_in_changes_between_members_as_percent_of_their_mean_size": 24.3}, "TASK against HSE06": {"on_each_member's_sign": {"agree": 4, "disagree": 0}, "on_each_pair's_order": {"agree": 4, "disagree": 1, "too_close_to_tell": 1}, "mean_difference": -0.635, "mean_absolute_difference_as_percent_of_the_mean_size": 32.9, "mean_absolute_difference_in_changes_between_members_as_percent_of_their_mean_size": 58.9}, "r²SCAN against HSE06": {"on_each_member's_sign": {"agree": 3, "disagree": 0}, "on_each_pair's_order": {"agree": 3, "disagree": 0}, "mean_difference": -0.9, "mean_absolute_difference_as_percent_of_the_mean_size": 45.2, "mean_absolute_difference_in_changes_between_members_as_percent_of_their_mean_size": 4.4}}}, {"quantity": "the level +5/+3 with the passivant, in eV over the valence edge of orthorhombic Hf₀.₅Zr₀.₅O₂", "methods_and_checks": ["Plane-wave PAW DFT, with waves that fade out about a cutoff of 510 eV and end at 561, the one k-point (¼, ¼, ¼) and 0.01 eV of Gaussian smearing. The meta-GGA r²SCAN and the screened hybrid HSE06 each relaxed all the atoms, at a fixed lattice. The learned potential PET-MAD proposed the forms. Each defect is in its lowest held charge, and a group such as OH is whole unless a note says otherwise. A layer's band edges are calculated apart, in the same functional on a k-mesh, and lined up by the potential at its inner atoms. They are the bulk material's, and lack a thin layer's confinement, though a monolayer's are those of the lone sheet. A crystal's have r²SCAN's shift from spin–orbit coupling, which nothing else has, and a glass's lie in the tails of its bands. Against 10 measured activation energies of H₂'s reaction with dangling bonds and of the H's loss, with zero-point terms, HSE06 was 0.35 eV off on average (16% of their size). That missed our marks, but beat predicting no change between like cases. The others' mean misses were: HISS 0.36 eV (17%), r²SCAN 0.39 eV (18%). At the Si and Ge of a channel, its barriers counted from H₂ in the gas were on average 0.33 eV too low (21%), and its energies to free an H atom 0.48 eV too high (18%). Some of the measured barriers count from H₂ dissolved in the oxide, which could move that first error by 0.1 eV (6%) either way. Those are all in Si, SiGe, SiC or SiO₂, and no other material's, passivant's or step's energy was checked. r²SCAN's anharmonic X–H stretches were on average 2.6% from 12 measured ones, some of them on free surfaces. That failed our check, as it did no better between like cases than predicting no change. Against 10 measured levels of dangling bonds at Si and SiC under SiO₂, HSE06 was 0.58 eV off on average (28% of the gap). That failed our check, as it did no better between like cases than predicting no change. On Si its +1/0 levels were on average 0.31 eV too low (28%), and its 0/−1 levels 0.13 eV too high (12%). On SiC those of a C adatom over a second-layer C, which may not be the measured centre, were 2.01 eV too high (62%). Against 46 measured levels of main-group defects in bulk crystals, placed in the middle of such stacks' channels, HSE06 gave a value for 43, and was 0.13 eV off on average (7% of the gap). That missed our marks, but beat predicting no change between like cases. Against 24 measured levels of transition metals placed likewise, HSE06 was 0.18 eV off on average (13% of the gap). That passed our check. Against 9 measured levels in insulators, which are less surely assigned, HSE06 gave a value for 7, and was 0.54 eV off on average (8% of the insulator's calculated gap), mostly too low. That missed our marks, but beat predicting no change between like cases. Against 36 measured valence offsets at insulators, HSE06 was 0.73 eV off on average (36% of their size), mostly too low. That missed our marks, but beat predicting no change between like cases. HSE06's isotropic hyperfine couplings were a median of 22% from 9 measured ones. That missed our marks, but beat predicting no change between like cases."], "members": [{"member": "2 N in place of 2 O beside it", "note": "With the passivant: In HSE06's charge +6 and +5 every held start rebonded, so that the defect left the site at which it was made, or spread into the glass. A level to a charge that stayed includes that rearrangement, which needn't be undone when the carrier returns. With the passivant: In r²SCAN charge +4 lies 0.50 eV lower, by its relaxation alone, once the defect has moved to a site nearby, which isn't counted here. With the passivant: In HSE06's charge +1 and 0 a neighbouring N has moved into the vacant site and left its own, which makes another defect. So a level between such a charge and another joins two different defects. With the passivant: In HSE06 these atoms have left their sites in the clean stack, by up to 2.5 Å: in charge +4, +3, +2, +1 and 0, N263. The energies and levels of such a charge include that rearrangement. With the passivant: In charge +4 the atoms ended in different forms in HSE06 and r²SCAN, so part of their difference is one of structure. ", "HSE06": 1.7, "HISS": 2.18, "TASK": 1.12, "r²SCAN": 0.86}, {"member": "N", "note": "In HSE06's charge +5 the passivant has left the vacancy's neighbours, and bonds only to O225 and O229. The vacancy has itself moved or spread, so that charge's energies and levels include a rearrangement, which the bare defect's may lack. In HSE06's charge +4 the passivant has left the vacancy's neighbours, and bonds only to O225. That charge's energies and levels are those of the open vacancy with the passivant beside it. With the passivant: In HSE06 these atoms have left their sites in the clean stack, by up to 3.1 Å: in charge +5, +4, +3, +2 and +1, O225. The energies and levels of such a charge include that rearrangement. ", "HSE06": 1.83, "HISS": 2.3, "TASK": 1.09, "r²SCAN": 0.98}], "agreement": {"margin": 0.05, "HISS against HSE06": {"on_each_member's_sign": {"agree": 2, "disagree": 0}, "on_each_pair's_order": {"agree": 1, "disagree": 0}, "mean_difference": 0.475, "mean_absolute_difference_as_percent_of_the_mean_size": 26.9, "mean_absolute_difference_in_changes_between_members_as_percent_of_their_mean_size": 7.7}, "TASK against HSE06": {"on_each_member's_sign": {"agree": 2, "disagree": 0}, "on_each_pair's_order": {"agree": 0, "disagree": 0, "too_close_to_tell": 1}, "mean_absolute_difference_as_percent_of_the_mean_size": 37.4, "mean_absolute_difference_in_changes_between_members_as_percent_of_their_mean_size": 123.1}, "r²SCAN against HSE06": {"on_each_member's_sign": {"agree": 2, "disagree": 0}, "on_each_pair's_order": {"agree": 1, "disagree": 0}, "mean_difference": -0.845, "mean_absolute_difference_as_percent_of_the_mean_size": 47.9, "mean_absolute_difference_in_changes_between_members_as_percent_of_their_mean_size": 7.7}}}, {"quantity": "the level +3/0 with the passivant, in eV over the valence edge of orthorhombic Hf₀.₅Zr₀.₅O₂", "methods_and_checks": ["Plane-wave PAW DFT, with waves that fade out about a cutoff of 510 eV and end at 561, the one k-point (¼, ¼, ¼) and 0.01 eV of Gaussian smearing. The meta-GGA r²SCAN and the screened hybrid HSE06 each relaxed all the atoms, at a fixed lattice. The learned potential PET-MAD proposed the forms. Each defect is in its lowest held charge, and a group such as OH is whole unless a note says otherwise. A layer's band edges are calculated apart, in the same functional on a k-mesh, and lined up by the potential at its inner atoms. They are the bulk material's, and lack a thin layer's confinement, though a monolayer's are those of the lone sheet. A crystal's have r²SCAN's shift from spin–orbit coupling, which nothing else has, and a glass's lie in the tails of its bands. Against 10 measured activation energies of H₂'s reaction with dangling bonds and of the H's loss, with zero-point terms, HSE06 was 0.35 eV off on average (16% of their size). That missed our marks, but beat predicting no change between like cases. The others' mean misses were: HISS 0.36 eV (17%), r²SCAN 0.39 eV (18%). At the Si and Ge of a channel, its barriers counted from H₂ in the gas were on average 0.33 eV too low (21%), and its energies to free an H atom 0.48 eV too high (18%). Some of the measured barriers count from H₂ dissolved in the oxide, which could move that first error by 0.1 eV (6%) either way. Those are all in Si, SiGe, SiC or SiO₂, and no other material's, passivant's or step's energy was checked. r²SCAN's anharmonic X–H stretches were on average 2.6% from 12 measured ones, some of them on free surfaces. That failed our check, as it did no better between like cases than predicting no change. Against 10 measured levels of dangling bonds at Si and SiC under SiO₂, HSE06 was 0.58 eV off on average (28% of the gap). That failed our check, as it did no better between like cases than predicting no change. On Si its +1/0 levels were on average 0.31 eV too low (28%), and its 0/−1 levels 0.13 eV too high (12%). On SiC those of a C adatom over a second-layer C, which may not be the measured centre, were 2.01 eV too high (62%). Against 46 measured levels of main-group defects in bulk crystals, placed in the middle of such stacks' channels, HSE06 gave a value for 43, and was 0.13 eV off on average (7% of the gap). That missed our marks, but beat predicting no change between like cases. Against 24 measured levels of transition metals placed likewise, HSE06 was 0.18 eV off on average (13% of the gap). That passed our check. Against 9 measured levels in insulators, which are less surely assigned, HSE06 gave a value for 7, and was 0.54 eV off on average (8% of the insulator's calculated gap), mostly too low. That missed our marks, but beat predicting no change between like cases. Against 36 measured valence offsets at insulators, HSE06 was 0.73 eV off on average (36% of their size), mostly too low. That missed our marks, but beat predicting no change between like cases. HSE06's isotropic hyperfine couplings were a median of 22% from 9 measured ones. That missed our marks, but beat predicting no change between like cases."], "members": [{"member": "2 N in place of 2 O beside it", "note": "With the passivant: In HSE06's charge +6 and +5 every held start rebonded, so that the defect left the site at which it was made, or spread into the glass. A level to a charge that stayed includes that rearrangement, which needn't be undone when the carrier returns. With the passivant: In r²SCAN charge +4 lies 0.50 eV lower, by its relaxation alone, once the defect has moved to a site nearby, which isn't counted here. With the passivant: In HSE06's charge +1 and 0 a neighbouring N has moved into the vacant site and left its own, which makes another defect. So a level between such a charge and another joins two different defects. With the passivant: In HSE06 these atoms have left their sites in the clean stack, by up to 2.5 Å: in charge +4, +3, +2, +1 and 0, N263. The energies and levels of such a charge include that rearrangement. With the passivant: In charge +4 the atoms ended in different forms in HSE06 and r²SCAN, so part of their difference is one of structure. ", "HSE06": 1.84, "HISS": 2.39, "TASK": 1.14, "r²SCAN": 1.01}, {"member": "N", "note": "In HSE06's charge +5 the passivant has left the vacancy's neighbours, and bonds only to O225 and O229. The vacancy has itself moved or spread, so that charge's energies and levels include a rearrangement, which the bare defect's may lack. In HSE06's charge +4 the passivant has left the vacancy's neighbours, and bonds only to O225. That charge's energies and levels are those of the open vacancy with the passivant beside it. With the passivant: In HSE06 these atoms have left their sites in the clean stack, by up to 3.1 Å: in charge +5, +4, +3, +2 and +1, O225. The energies and levels of such a charge include that rearrangement. ", "HSE06": 2.19, "HISS": 2.75, "TASK": 1.58, "r²SCAN": 1.38}], "agreement": {"margin": 0.05, "HISS against HSE06": {"on_each_member's_sign": {"agree": 2, "disagree": 0}, "on_each_pair's_order": {"agree": 1, "disagree": 0}, "mean_difference": 0.555, "mean_absolute_difference_as_percent_of_the_mean_size": 27.5, "mean_absolute_difference_in_changes_between_members_as_percent_of_their_mean_size": 2.9}, "TASK against HSE06": {"on_each_member's_sign": {"agree": 2, "disagree": 0}, "on_each_pair's_order": {"agree": 1, "disagree": 0}, "mean_difference": -0.655, "mean_absolute_difference_as_percent_of_the_mean_size": 32.5, "mean_absolute_difference_in_changes_between_members_as_percent_of_their_mean_size": 25.7}, "r²SCAN against HSE06": {"on_each_member's_sign": {"agree": 2, "disagree": 0}, "on_each_pair's_order": {"agree": 1, "disagree": 0}, "mean_difference": -0.82, "mean_absolute_difference_as_percent_of_the_mean_size": 40.7, "mean_absolute_difference_in_changes_between_members_as_percent_of_their_mean_size": 5.7}}}, {"quantity": "the level +3/+1 with the passivant, in eV over the valence edge of orthorhombic Hf₀.₅Zr₀.₅O₂", "methods_and_checks": ["Plane-wave PAW DFT, with waves that fade out about a cutoff of 510 eV and end at 561, the one k-point (¼, ¼, ¼) and 0.01 eV of Gaussian smearing. The meta-GGA r²SCAN and the screened hybrid HSE06 each relaxed all the atoms, at a fixed lattice. The learned potential PET-MAD proposed the forms. Each defect is in its lowest held charge, and a group such as OH is whole unless a note says otherwise. A layer's band edges are calculated apart, in the same functional on a k-mesh, and lined up by the potential at its inner atoms. They are the bulk material's, and lack a thin layer's confinement, though a monolayer's are those of the lone sheet. A crystal's have r²SCAN's shift from spin–orbit coupling, which nothing else has, and a glass's lie in the tails of its bands. Against 10 measured activation energies of H₂'s reaction with dangling bonds and of the H's loss, with zero-point terms, HSE06 was 0.35 eV off on average (16% of their size). That missed our marks, but beat predicting no change between like cases. The others' mean misses were: HISS 0.36 eV (17%), r²SCAN 0.39 eV (18%). At the Si and Ge of a channel, its barriers counted from H₂ in the gas were on average 0.33 eV too low (21%), and its energies to free an H atom 0.48 eV too high (18%). Some of the measured barriers count from H₂ dissolved in the oxide, which could move that first error by 0.1 eV (6%) either way. Those are all in Si, SiGe, SiC or SiO₂, and no other material's, passivant's or step's energy was checked. r²SCAN's anharmonic X–H stretches were on average 2.6% from 12 measured ones, some of them on free surfaces. That failed our check, as it did no better between like cases than predicting no change. Against 10 measured levels of dangling bonds at Si and SiC under SiO₂, HSE06 was 0.58 eV off on average (28% of the gap). That failed our check, as it did no better between like cases than predicting no change. On Si its +1/0 levels were on average 0.31 eV too low (28%), and its 0/−1 levels 0.13 eV too high (12%). On SiC those of a C adatom over a second-layer C, which may not be the measured centre, were 2.01 eV too high (62%). Against 46 measured levels of main-group defects in bulk crystals, placed in the middle of such stacks' channels, HSE06 gave a value for 43, and was 0.13 eV off on average (7% of the gap). That missed our marks, but beat predicting no change between like cases. Against 24 measured levels of transition metals placed likewise, HSE06 was 0.18 eV off on average (13% of the gap). That passed our check. Against 9 measured levels in insulators, which are less surely assigned, HSE06 gave a value for 7, and was 0.54 eV off on average (8% of the insulator's calculated gap), mostly too low. That missed our marks, but beat predicting no change between like cases. Against 36 measured valence offsets at insulators, HSE06 was 0.73 eV off on average (36% of their size), mostly too low. That missed our marks, but beat predicting no change between like cases. HSE06's isotropic hyperfine couplings were a median of 22% from 9 measured ones. That missed our marks, but beat predicting no change between like cases."], "members": [{"member": "Cl", "note": "With the passivant: In HSE06 these atoms have left their sites in the clean stack, by up to 1.8 Å: in charge +2, +1, 0 and −1, Si169. The energies and levels of such a charge include that rearrangement. With the passivant: In charge 0 the atoms ended in different forms in HSE06 and r²SCAN, so part of their difference is one of structure.", "HSE06": 0.88, "HISS": 1.37, "TASK": 0.13}, {"member": "H", "note": "In HSE06's charge +3 the passivant has left the vacancy's neighbours, and bonds only to O199. That charge's energies and levels are those of the open vacancy with the passivant beside it. With the passivant: In HSE06 these atoms have left their sites in the clean stack, by up to 2.0 Å: in charge −1, H262. The energies and levels of such a charge include that rearrangement. With the passivant: In HSE06's charge +3 the stack has rebonded well beyond the defect, and an atom over 5 Å away has moved by over 1 Å. Its energy and levels include that rearrangement.", "HSE06": 3.5, "HISS": 4.08, "TASK": 2.91, "r²SCAN": 2.66}], "agreement": {"margin": 0.05, "HISS against HSE06": {"on_each_member's_sign": {"agree": 2, "disagree": 0}, "on_each_pair's_order": {"agree": 1, "disagree": 0}, "mean_difference": 0.535, "mean_absolute_difference_as_percent_of_the_mean_size": 24.4, "mean_absolute_difference_in_changes_between_members_as_percent_of_their_mean_size": 3.4}, "TASK against HSE06": {"on_each_member's_sign": {"agree": 2, "disagree": 0}, "on_each_pair's_order": {"agree": 1, "disagree": 0}, "mean_difference": -0.67, "mean_absolute_difference_as_percent_of_the_mean_size": 30.6, "mean_absolute_difference_in_changes_between_members_as_percent_of_their_mean_size": 6.1}}}, {"quantity": "the level +1/−1 with the passivant, in eV over the valence edge of orthorhombic Hf₀.₅Zr₀.₅O₂", "methods_and_checks": ["Plane-wave PAW DFT, with waves that fade out about a cutoff of 510 eV and end at 561, the one k-point (¼, ¼, ¼) and 0.01 eV of Gaussian smearing. The meta-GGA r²SCAN and the screened hybrid HSE06 each relaxed all the atoms, at a fixed lattice. The learned potential PET-MAD proposed the forms. Each defect is in its lowest held charge, and a group such as OH is whole unless a note says otherwise. A layer's band edges are calculated apart, in the same functional on a k-mesh, and lined up by the potential at its inner atoms. They are the bulk material's, and lack a thin layer's confinement, though a monolayer's are those of the lone sheet. A crystal's have r²SCAN's shift from spin–orbit coupling, which nothing else has, and a glass's lie in the tails of its bands. Against 10 measured activation energies of H₂'s reaction with dangling bonds and of the H's loss, with zero-point terms, HSE06 was 0.35 eV off on average (16% of their size). That missed our marks, but beat predicting no change between like cases. The others' mean misses were: HISS 0.36 eV (17%), r²SCAN 0.39 eV (18%). At the Si and Ge of a channel, its barriers counted from H₂ in the gas were on average 0.33 eV too low (21%), and its energies to free an H atom 0.48 eV too high (18%). Some of the measured barriers count from H₂ dissolved in the oxide, which could move that first error by 0.1 eV (6%) either way. Those are all in Si, SiGe, SiC or SiO₂, and no other material's, passivant's or step's energy was checked. r²SCAN's anharmonic X–H stretches were on average 2.6% from 12 measured ones, some of them on free surfaces. That failed our check, as it did no better between like cases than predicting no change. Against 10 measured levels of dangling bonds at Si and SiC under SiO₂, HSE06 was 0.58 eV off on average (28% of the gap). That failed our check, as it did no better between like cases than predicting no change. On Si its +1/0 levels were on average 0.31 eV too low (28%), and its 0/−1 levels 0.13 eV too high (12%). On SiC those of a C adatom over a second-layer C, which may not be the measured centre, were 2.01 eV too high (62%). Against 46 measured levels of main-group defects in bulk crystals, placed in the middle of such stacks' channels, HSE06 gave a value for 43, and was 0.13 eV off on average (7% of the gap). That missed our marks, but beat predicting no change between like cases. Against 24 measured levels of transition metals placed likewise, HSE06 was 0.18 eV off on average (13% of the gap). That passed our check. Against 9 measured levels in insulators, which are less surely assigned, HSE06 gave a value for 7, and was 0.54 eV off on average (8% of the insulator's calculated gap), mostly too low. That missed our marks, but beat predicting no change between like cases. Against 36 measured valence offsets at insulators, HSE06 was 0.73 eV off on average (36% of their size), mostly too low. That missed our marks, but beat predicting no change between like cases. HSE06's isotropic hyperfine couplings were a median of 22% from 9 measured ones. That missed our marks, but beat predicting no change between like cases."], "members": [{"member": "Cl", "note": "With the passivant: In HSE06 these atoms have left their sites in the clean stack, by up to 1.8 Å: in charge +2, +1, 0 and −1, Si169. The energies and levels of such a charge include that rearrangement. With the passivant: In charge 0 the atoms ended in different forms in HSE06 and r²SCAN, so part of their difference is one of structure.", "HSE06": 4.55, "HISS": 5.29, "TASK": 4.22, "r²SCAN": 3.71}, {"member": "F", "HSE06": 5.8, "HISS": 6.58, "TASK": 5.48}, {"member": "H", "note": "In HSE06's charge +3 the passivant has left the vacancy's neighbours, and bonds only to O199. That charge's energies and levels are those of the open vacancy with the passivant beside it. With the passivant: In HSE06 these atoms have left their sites in the clean stack, by up to 2.0 Å: in charge −1, H262. The energies and levels of such a charge include that rearrangement. With the passivant: In HSE06's charge +3 the stack has rebonded well beyond the defect, and an atom over 5 Å away has moved by over 1 Å. Its energy and levels include that rearrangement.", "HSE06": 4.27, "HISS": 5.0, "TASK": 3.86, "r²SCAN": 3.45}], "agreement": {"margin": 0.05, "HISS against HSE06": {"on_each_member's_sign": {"agree": 3, "disagree": 0}, "on_each_pair's_order": {"agree": 3, "disagree": 0}, "mean_difference": 0.75, "mean_absolute_difference_as_percent_of_the_mean_size": 15.4, "mean_absolute_difference_in_changes_between_members_as_percent_of_their_mean_size": 3.3}, "TASK against HSE06": {"on_each_member's_sign": {"agree": 3, "disagree": 0}, "on_each_pair's_order": {"agree": 3, "disagree": 0}, "mean_difference": -0.353, "mean_absolute_difference_as_percent_of_the_mean_size": 7.3, "mean_absolute_difference_in_changes_between_members_as_percent_of_their_mean_size": 5.9}, "r²SCAN against HSE06": {"on_each_member's_sign": {"agree": 2, "disagree": 0}, "on_each_pair's_order": {"agree": 1, "disagree": 0}, "mean_difference": -0.83, "mean_absolute_difference_as_percent_of_the_mean_size": 18.8, "mean_absolute_difference_in_changes_between_members_as_percent_of_their_mean_size": 7.1}}}]}